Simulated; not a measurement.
{"material": "Mg in Mo at 450 K", "family": "solutes at the grain boundaries of liners, plugs and other chip metals", "design": {"metal": "Mo", "solute": "Mg", "kelvin": 450}, "subject": "A solute's segregation to high-angle grain boundaries of a metal", "method": "The DFT code: r²SCAN with PAW at 420 eV and Gaussian smearing of 0.2 eV, extrapolated to none, with spin where the host is Co, and a starting spin on solutes that may keep one. One solute lies in a crystal of 96 to 128 atoms, or at one of three high-angle boundaries in a periodic bicrystal of 80 to 112. The learned potential PET-OMat (or PET-MAD, for Ti, and for O and F in Co, Mo and W) picks up to four sites at each, and DFT relaxes them. The boundaries' widths, the harmonic vibrations and the thermal expansion come from such a potential. White and Coghlan's isotherm combines the sites. Each energy is corrected, from DFT's stress, for the strain that the cell would release if the grain could swell or the boundary widen. The boundary's stiffness is the potential's.", "check_against_measurements": {"summary": "No usable free energy of one solute was found measured in any of these metals, so the checks are on others. On fourteen pairs in Cu, Ni, Al, Pt and Nb, the change between two solutes was 0.28 eV off, against 0.46 for predicting no change, and on ten in Fe it was 0.55 against 0.35, mostly since P and S were 1.1 and 0.7 eV too strong, with nearly every large change in the right direction. The measured values were about 0.6 of ours, so the error grows with the strength. Four pairs in hcp metals were checked, which is too few for a verdict. Ca and Y in Mg (−0.37 and −0.25 eV) were near the −0.32 and −0.27 that we derived from single boundaries' profiles (Mouhib 2024, whose own value from the peak is about −0.16, and Robson 2016). Co and Cr in Zr were too strong by 1.2 and 0.5 eV, against tracer diffusion's −0.07 and 0 (Corvalán Moya 2007), and the cause is unchecked. In an as-grown Ru film, which needn't be at equilibrium, one impurity that segregates in our calculation wasn't enriched at the boundaries (Wang and co-workers). Nothing checks the deepest site or the added volume, and the clean boundaries' energies, which the reports print, failed a check against hot metals, by threefold in W and Mo.", "properties": {"free energy of segregation to the boundaries": {"bar": "unchecked", "least_change_taken_as_resolved": "0.7 eV"}}, "failed": {"a clean boundary's energy": "an error in a change of 0.60 in the logarithm, against a bar of 0.30 and 0.50 for predicting no change"}}, "limits": "Three ordered boundaries stand for a polycrystal's. The sites fill independently, so solutes neither attract nor repel one another, beyond their own images 5 to 10 Å away. Whether the solute would dissolve or precipitate isn't tested. A site is set aside if the boundary rebuilds around it and stays so without the solute. In the small cell one grain can slide about 1 Å towards a solute. Such sites are kept, and their number is rough. A solute with no preference comes out near −0.05 eV, since the sites that are counted can make several monolayers. The boundaries in Ti, hcp Co and Au include twins or other boundaries of low energy, since some that are more general rebuild in the potential. r²SCAN in the DFT code gives hcp Co a fault of −75 mJ/m², against a measured 27 (Korner 1983), and magnetises Pd, which is held nonmagnetic here. The causes are unchecked. A solute with spin starts from one state in each cell, and no lower one is sought. In test cells of non-magnetic metals, of which only Cu's had a grain boundary, other starts lowered none by more than 0.13 eV, except Co in Au (0.7 eV). At the twist boundaries of Ti and hcp Co, the k-mesh lacks some of the cell's symmetry along its long axis, which the DFT code may warn of. The effect wasn't measured.", "values": [{"property": "volume that one dissolved atom adds", "value": 0.702, "unit": "Å³"}, {"property": "free energy of segregation to the boundaries", "value": -0.567, "unit": "eV"}, {"property": "segregation energy at the deepest site that was calculated", "value": -0.678, "unit": "eV"}], "free_energy_of_segregation_eV_by_kelvin": {"400": -0.572, "500": -0.562, "600": -0.556, "700": -0.556, "800": -0.561, "900": -0.57}, "report": "Mo is bcc here, with a = 3.151 Å and a bulk modulus of 271 GPa.\nIn the grain, Mg (in place of one Mo, 14 neighbours at 2.78–3.12 Å and the next at 4.46) changes the volume by +0.70 Å³, or +4% of one Mo atom's. The learned potential PET-OMat relaxed that cell, and r²SCAN relaxed it further.\nThe energy to move one Mg from the grain to each site, without vibrations, so that a negative one attracts it. The learned potential PET-OMat picked and first relaxed these sites, and r²SCAN in the DFT code relaxed them further wherever its forces asked for that. A site's number names a place in that clean boundary, and is the same for every solute in this metal. Its count can take in other sites that are nearly alike.\n  Σ3(111) tilt, clean 2.05 J/m² at 0 K:\n    -0.68 eV, counted as 5.8 sites/nm² (in place of one Mo, 0.0 Å from site 3, 14 neighbours at 2.84–3.30 Å and the next at 4.45)\n    -0.28 eV, counted as 11.6 sites/nm² (in place of one Mo, 0.3 Å from site 2, 13 neighbours at 2.73–3.33 Å and the next at 3.64)\n    +0.05 eV, counted as 5.8 sites/nm² (in place of one Mo, 0.1 Å from site 4, 14 neighbours at 2.79–3.15 Å and the next at 4.44)\n  Σ5(310) tilt, clean 1.83 J/m² at 0 K:\n    -0.23 eV, counted as 6.4 sites/nm² (in place of one Mo, 0.1 Å from site 1, 14 neighbours at 2.69–3.32 Å and the next at 4.12)\n    -0.16 eV, counted as 12.7 sites/nm² (in place of one Mo, 0.0 Å from site 2, with like sites only 2.54 Å apart, 13 neighbours at 2.60–3.30 Å and the next at 3.91)\n    +0.04 eV, counted as 12.7 sites/nm² (in place of one Mo, 0.0 Å from site 3, 13 neighbours at 2.72–3.17 Å and the next at 3.96)\n  Σ5(210) tilt, clean 2.24 J/m² at 0 K:\n    -0.66 eV, counted as 4.5 sites/nm² (in place of one Mo, 0.2 Å from site 2, 16 neighbours at 2.88–3.63 Å and the next at 4.51)\n    -0.61 eV, counted as 4.5 sites/nm² (in place of one Mo, 0.2 Å from site 8, with like sites only 2.80 Å apart, 14 neighbours at 2.74–3.31 Å and the next at 4.18)\n    -0.55 eV, counted as 4.5 sites/nm² (in place of one Mo, 0.2 Å from site 7, 14 neighbours at 2.75–3.32 Å and the next at 4.14)\nTo the three boundaries together, at 450 K and a quarter of a monolayer, the free energy of segregation is -0.57 eV. It would be -0.58 without the vibrations and thermal expansion, which are the learned potential's, on the structures that it relaxed.", "cells": [{"cell": "clean grain", "k_mesh": [6, 6, 6], "energy_eV": -635852.1504372944, "stress_GPa": [[0.0661, 0.0, -0.0], [0.0, 0.0661, 0.0], [-0.0, 0.0, 0.0661]], "total_site_moment_bohr_magnetons": 0.0, "start_made_by": "the ideal lattice", "start_angstrom": {"symbols": ["Mo", "Mo", "Mo", "Mo", "Mo", "Mo", "Mo", "Mo", "Mo", "Mo", "Mo", "Mo", "Mo", "Mo", "Mo", "Mo", "Mo", "Mo", "Mo", "Mo", "Mo", "Mo", "Mo", "Mo", "Mo", "Mo", "Mo", "Mo", "Mo", "Mo", "Mo", "Mo", "Mo", "Mo", "Mo", "Mo", "Mo", "Mo", "Mo", "Mo", "Mo", "Mo", "Mo", "Mo", "Mo", "Mo", "Mo", "Mo", "Mo", "Mo", "Mo", "Mo", "Mo", "Mo", "Mo", "Mo", "Mo", "Mo", "Mo", "Mo", "Mo", "Mo", "Mo", "Mo", "Mo", "Mo", "Mo", "Mo", "Mo", "Mo", "Mo", "Mo", "Mo", "Mo", "Mo", "Mo", "Mo", "Mo", "Mo", "Mo", "Mo", "Mo", "Mo", "Mo", "Mo", "Mo", "Mo", "Mo", "Mo", "Mo", "Mo", "Mo", "Mo", "Mo", "Mo", "Mo", "Mo", "Mo", "Mo", "Mo", "Mo", "Mo", "Mo", "Mo", "Mo", "Mo", "Mo", "Mo", "Mo", "Mo", "Mo", "Mo", "Mo", "Mo", "Mo", "Mo", "Mo", "Mo", "Mo", "Mo", "Mo", "Mo", "Mo", "Mo", "Mo", "Mo", "Mo", "Mo"], "cell": [[12.6044, 0.0, 0.0], [0.0, 12.6044, 0.0], [0.0, 0.0, 12.6044]], "positions": [[0.0, 0.0, 0.0], [1.57555, 1.57555, 1.57555], [0.0, 0.0, 3.1511], [1.57555, 1.57555, 4.72665], [0.0, 0.0, 6.3022], [1.57555, 1.57555, 7.87775], [0.0, 0.0, 9.4533], [1.57555, 1.57555, 11.02885], [0.0, 3.1511, 0.0], [1.57555, 4.72665, 1.57555], [0.0, 3.1511, 3.1511], [1.57555, 4.72665, 4.72665], [0.0, 3.1511, 6.3022], [1.57555, 4.72665, 7.87775], [0.0, 3.1511, 9.4533], [1.57555, 4.72665, 11.02885], [0.0, 6.3022, 0.0], [1.57555, 7.87775, 1.57555], [0.0, 6.3022, 3.1511], [1.57555, 7.87775, 4.72665], [0.0, 6.3022, 6.3022], [1.57555, 7.87775, 7.87775], [0.0, 6.3022, 9.4533], [1.57555, 7.87775, 11.02885], [0.0, 9.4533, 0.0], [1.57555, 11.02885, 1.57555], [0.0, 9.4533, 3.1511], [1.57555, 11.02885, 4.72665], [0.0, 9.4533, 6.3022], [1.57555, 11.02885, 7.87775], [0.0, 9.4533, 9.4533], [1.57555, 11.02885, 11.02885], [3.1511, 0.0, 0.0], [4.72665, 1.57555, 1.57555], [3.1511, 0.0, 3.1511], [4.72665, 1.57555, 4.72665], [3.1511, 0.0, 6.3022], [4.72665, 1.57555, 7.87775], [3.1511, 0.0, 9.4533], [4.72665, 1.57555, 11.02885], [3.1511, 3.1511, 0.0], [4.72665, 4.72665, 1.57555], [3.1511, 3.1511, 3.1511], [4.72665, 4.72665, 4.72665], [3.1511, 3.1511, 6.3022], [4.72665, 4.72665, 7.87775], [3.1511, 3.1511, 9.4533], [4.72665, 4.72665, 11.02885], [3.1511, 6.3022, 0.0], [4.72665, 7.87775, 1.57555], [3.1511, 6.3022, 3.1511], [4.72665, 7.87775, 4.72665], [3.1511, 6.3022, 6.3022], [4.72665, 7.87775, 7.87775], [3.1511, 6.3022, 9.4533], [4.72665, 7.87775, 11.02885], [3.1511, 9.4533, 0.0], [4.72665, 11.02885, 1.57555], [3.1511, 9.4533, 3.1511], [4.72665, 11.02885, 4.72665], [3.1511, 9.4533, 6.3022], [4.72665, 11.02885, 7.87775], [3.1511, 9.4533, 9.4533], [4.72665, 11.02885, 11.02885], [6.3022, 0.0, 0.0], [7.87775, 1.57555, 1.57555], [6.3022, 0.0, 3.1511], [7.87775, 1.57555, 4.72665], [6.3022, 0.0, 6.3022], [7.87775, 1.57555, 7.87775], [6.3022, 0.0, 9.4533], [7.87775, 1.57555, 11.02885], [6.3022, 3.1511, 0.0], [7.87775, 4.72665, 1.57555], [6.3022, 3.1511, 3.1511], [7.87775, 4.72665, 4.72665], [6.3022, 3.1511, 6.3022], [7.87775, 4.72665, 7.87775], [6.3022, 3.1511, 9.4533], [7.87775, 4.72665, 11.02885], [6.3022, 6.3022, 0.0], [7.87775, 7.87775, 1.57555], [6.3022, 6.3022, 3.1511], [7.87775, 7.87775, 4.72665], [6.3022, 6.3022, 6.3022], [7.87775, 7.87775, 7.87775], [6.3022, 6.3022, 9.4533], [7.87775, 7.87775, 11.02885], [6.3022, 9.4533, 0.0], [7.87775, 11.02885, 1.57555], [6.3022, 9.4533, 3.1511], [7.87775, 11.02885, 4.72665], [6.3022, 9.4533, 6.3022], [7.87775, 11.02885, 7.87775], [6.3022, 9.4533, 9.4533], [7.87775, 11.02885, 11.02885], [9.4533, 0.0, 0.0], [11.02885, 1.57555, 1.57555], [9.4533, 0.0, 3.1511], [11.02885, 1.57555, 4.72665], [9.4533, 0.0, 6.3022], [11.02885, 1.57555, 7.87775], [9.4533, 0.0, 9.4533], [11.02885, 1.57555, 11.02885], [9.4533, 3.1511, 0.0], [11.02885, 4.72665, 1.57555], [9.4533, 3.1511, 3.1511], [11.02885, 4.72665, 4.72665], [9.4533, 3.1511, 6.3022], [11.02885, 4.72665, 7.87775], [9.4533, 3.1511, 9.4533], [11.02885, 4.72665, 11.02885], [9.4533, 6.3022, 0.0], [11.02885, 7.87775, 1.57555], [9.4533, 6.3022, 3.1511], [11.02885, 7.87775, 4.72665], [9.4533, 6.3022, 6.3022], [11.02885, 7.87775, 7.87775], [9.4533, 6.3022, 9.4533], [11.02885, 7.87775, 11.02885], [9.4533, 9.4533, 0.0], [11.02885, 11.02885, 1.57555], [9.4533, 9.4533, 3.1511], [11.02885, 11.02885, 4.72665], [9.4533, 9.4533, 6.3022], [11.02885, 11.02885, 7.87775], [9.4533, 9.4533, 9.4533], [11.02885, 11.02885, 11.02885]]}, "relaxed_by_dft_angstrom": {"symbols": ["Mo", "Mo", "Mo", "Mo", "Mo", "Mo", "Mo", "Mo", "Mo", "Mo", "Mo", "Mo", "Mo", "Mo", "Mo", "Mo", "Mo", "Mo", "Mo", "Mo", "Mo", "Mo", "Mo", "Mo", "Mo", "Mo", "Mo", "Mo", "Mo", "Mo", "Mo", "Mo", "Mo", "Mo", "Mo", "Mo", "Mo", "Mo", "Mo", "Mo", "Mo", "Mo", "Mo", "Mo", "Mo", "Mo", "Mo", "Mo", "Mo", "Mo", "Mo", "Mo", "Mo", "Mo", "Mo", "Mo", "Mo", "Mo", "Mo", "Mo", "Mo", "Mo", "Mo", "Mo", "Mo", "Mo", "Mo", "Mo", "Mo", "Mo", "Mo", "Mo", "Mo", "Mo", "Mo", "Mo", "Mo", "Mo", "Mo", "Mo", "Mo", "Mo", "Mo", "Mo", "Mo", "Mo", "Mo", "Mo", "Mo", "Mo", "Mo", "Mo", "Mo", "Mo", "Mo", "Mo", "Mo", "Mo", "Mo", "Mo", "Mo", "Mo", "Mo", "Mo", "Mo", "Mo", "Mo", "Mo", "Mo", "Mo", "Mo", "Mo", "Mo", "Mo", "Mo", "Mo", "Mo", "Mo", "Mo", "Mo", "Mo", "Mo", "Mo", "Mo", "Mo", "Mo", "Mo", "Mo"], "cell": [[12.6044, 0.0, 0.0], [0.0, 12.6044, 0.0], [0.0, 0.0, 12.6044]], "positions": [[0.0, 0.0, 0.0], [1.57555, 1.57555, 1.57555], [0.0, 0.0, 3.1511], [1.57555, 1.57555, 4.72665], [0.0, 0.0, 6.3022], [1.57555, 1.57555, 7.87775], [0.0, 0.0, 9.4533], [1.57555, 1.57555, 11.02885], [0.0, 3.1511, 0.0], [1.57555, 4.72665, 1.57555], [0.0, 3.1511, 3.1511], [1.57555, 4.72665, 4.72665], [0.0, 3.1511, 6.3022], [1.57555, 4.72665, 7.87775], [0.0, 3.1511, 9.4533], [1.57555, 4.72665, 11.02885], [0.0, 6.3022, 0.0], [1.57555, 7.87775, 1.57555], [0.0, 6.3022, 3.1511], [1.57555, 7.87775, 4.72665], [0.0, 6.3022, 6.3022], [1.57555, 7.87775, 7.87775], [0.0, 6.3022, 9.4533], [1.57555, 7.87775, 11.02885], [0.0, 9.4533, 0.0], [1.57555, 11.02885, 1.57555], [0.0, 9.4533, 3.1511], [1.57555, 11.02885, 4.72665], [0.0, 9.4533, 6.3022], [1.57555, 11.02885, 7.87775], [0.0, 9.4533, 9.4533], [1.57555, 11.02885, 11.02885], [3.1511, 0.0, 0.0], [4.72665, 1.57555, 1.57555], [3.1511, 0.0, 3.1511], [4.72665, 1.57555, 4.72665], [3.1511, 0.0, 6.3022], [4.72665, 1.57555, 7.87775], [3.1511, 0.0, 9.4533], [4.72665, 1.57555, 11.02885], [3.1511, 3.1511, 0.0], [4.72665, 4.72665, 1.57555], [3.1511, 3.1511, 3.1511], [4.72665, 4.72665, 4.72665], [3.1511, 3.1511, 6.3022], [4.72665, 4.72665, 7.87775], [3.1511, 3.1511, 9.4533], [4.72665, 4.72665, 11.02885], [3.1511, 6.3022, 0.0], [4.72665, 7.87775, 1.57555], [3.1511, 6.3022, 3.1511], [4.72665, 7.87775, 4.72665], [3.1511, 6.3022, 6.3022], [4.72665, 7.87775, 7.87775], [3.1511, 6.3022, 9.4533], [4.72665, 7.87775, 11.02885], [3.1511, 9.4533, 0.0], [4.72665, 11.02885, 1.57555], [3.1511, 9.4533, 3.1511], [4.72665, 11.02885, 4.72665], [3.1511, 9.4533, 6.3022], [4.72665, 11.02885, 7.87775], [3.1511, 9.4533, 9.4533], [4.72665, 11.02885, 11.02885], [6.3022, 0.0, 0.0], [7.87775, 1.57555, 1.57555], [6.3022, 0.0, 3.1511], [7.87775, 1.57555, 4.72665], [6.3022, 0.0, 6.3022], [7.87775, 1.57555, 7.87775], [6.3022, 0.0, 9.4533], [7.87775, 1.57555, 11.02885], [6.3022, 3.1511, 0.0], [7.87775, 4.72665, 1.57555], [6.3022, 3.1511, 3.1511], [7.87775, 4.72665, 4.72665], [6.3022, 3.1511, 6.3022], [7.87775, 4.72665, 7.87775], [6.3022, 3.1511, 9.4533], [7.87775, 4.72665, 11.02885], [6.3022, 6.3022, 0.0], [7.87775, 7.87775, 1.57555], [6.3022, 6.3022, 3.1511], [7.87775, 7.87775, 4.72665], [6.3022, 6.3022, 6.3022], [7.87775, 7.87775, 7.87775], [6.3022, 6.3022, 9.4533], [7.87775, 7.87775, 11.02885], [6.3022, 9.4533, 0.0], [7.87775, 11.02885, 1.57555], [6.3022, 9.4533, 3.1511], [7.87775, 11.02885, 4.72665], [6.3022, 9.4533, 6.3022], [7.87775, 11.02885, 7.87775], [6.3022, 9.4533, 9.4533], [7.87775, 11.02885, 11.02885], [9.4533, 0.0, 0.0], [11.02885, 1.57555, 1.57555], [9.4533, 0.0, 3.1511], [11.02885, 1.57555, 4.72665], [9.4533, 0.0, 6.3022], [11.02885, 1.57555, 7.87775], [9.4533, 0.0, 9.4533], [11.02885, 1.57555, 11.02885], [9.4533, 3.1511, 0.0], [11.02885, 4.72665, 1.57555], [9.4533, 3.1511, 3.1511], [11.02885, 4.72665, 4.72665], [9.4533, 3.1511, 6.3022], [11.02885, 4.72665, 7.87775], [9.4533, 3.1511, 9.4533], [11.02885, 4.72665, 11.02885], [9.4533, 6.3022, 0.0], [11.02885, 7.87775, 1.57555], [9.4533, 6.3022, 3.1511], [11.02885, 7.87775, 4.72665], [9.4533, 6.3022, 6.3022], [11.02885, 7.87775, 7.87775], [9.4533, 6.3022, 9.4533], [11.02885, 7.87775, 11.02885], [9.4533, 9.4533, 0.0], [11.02885, 11.02885, 1.57555], [9.4533, 9.4533, 3.1511], [11.02885, 11.02885, 4.72665], [9.4533, 9.4533, 6.3022], [11.02885, 11.02885, 7.87775], [9.4533, 9.4533, 9.4533], [11.02885, 11.02885, 11.02885]]}}, {"cell": "grain with one Mg", "site": "in place of one Mo, 14 neighbours at 2.78–3.12 Å and the next at 4.46", "energy_from_the_grain_eV": 0.0, "k_mesh": [6, 6, 6], "energy_eV": -632810.1371893218, "stress_GPa": [[-0.0288, -0.0, -0.0], [-0.0, -0.0288, -0.0], [-0.0, -0.0, -0.0288]], "total_site_moment_bohr_magnetons": 0.0, "start_made_by": "relaxation in the learned potential PET-OMat", "start_angstrom": {"symbols": ["Mg", "Mo", "Mo", "Mo", "Mo", "Mo", "Mo", "Mo", "Mo", "Mo", "Mo", "Mo", "Mo", "Mo", "Mo", "Mo", "Mo", "Mo", "Mo", "Mo", "Mo", "Mo", "Mo", "Mo", "Mo", "Mo", "Mo", "Mo", "Mo", "Mo", "Mo", "Mo", "Mo", "Mo", "Mo", "Mo", "Mo", "Mo", "Mo", "Mo", "Mo", "Mo", "Mo", "Mo", "Mo", "Mo", "Mo", "Mo", "Mo", "Mo", "Mo", "Mo", "Mo", "Mo", "Mo", "Mo", "Mo", "Mo", "Mo", "Mo", "Mo", "Mo", "Mo", "Mo", "Mo", "Mo", "Mo", "Mo", "Mo", "Mo", "Mo", "Mo", "Mo", "Mo", "Mo", "Mo", "Mo", "Mo", "Mo", "Mo", "Mo", "Mo", "Mo", "Mo", "Mo", "Mo", "Mo", "Mo", "Mo", "Mo", "Mo", "Mo", "Mo", "Mo", "Mo", "Mo", "Mo", "Mo", "Mo", "Mo", "Mo", "Mo", "Mo", "Mo", "Mo", "Mo", "Mo", "Mo", "Mo", "Mo", "Mo", "Mo", "Mo", "Mo", "Mo", "Mo", "Mo", "Mo", "Mo", "Mo", "Mo", "Mo", "Mo", "Mo", "Mo", "Mo", "Mo", "Mo"], "cell": [[12.6044, 0.0, 0.0], [0.0, 12.6044, 0.0], [0.0, 0.0, 12.6044]], "positions": [[0.000457, 0.001355, 0.004553], [1.605454, 1.606352, 1.60955], [0.000457, 0.001355, 3.127042], [1.575129, 1.576027, 4.737488], [0.000457, 0.001355, 6.306753], [1.575129, 1.576027, 7.876017], [0.000457, 0.001355, 9.486464], [1.605454, 1.606352, 11.003956], [0.000457, 3.123844, 0.004553], [1.575129, 4.734291, 1.579224], [0.000457, 3.154515, 3.157713], [1.57537, 4.727539, 4.730736], [0.000457, 3.151198, 6.306753], [1.57537, 4.727539, 7.882769], [0.000457, 3.154515, 9.455793], [1.575129, 4.734291, 11.034281], [0.000457, 6.303555, 0.004553], [1.575129, 7.87282, 1.579224], [0.000457, 6.303555, 3.154395], [1.57537, 7.879572, 4.730736], [0.000457, 6.303555, 6.306753], [1.57537, 7.879572, 7.882769], [0.000457, 6.303555, 9.45911], [1.575129, 7.87282, 11.034281], [0.000457, 9.483266, 0.004553], [1.605454, 11.000758, 1.60955], [0.000457, 9.452595, 3.157713], [1.575129, 11.031084, 4.737488], [0.000457, 9.455913, 6.306753], [1.575129, 11.031084, 7.876017], [0.000457, 9.452595, 9.455793], [1.605454, 11.000758, 11.003956], [3.122946, 0.001355, 0.004553], [4.733393, 1.576027, 1.579224], [3.153617, 0.001355, 3.157713], [4.726641, 1.576268, 4.730736], [3.1503, 0.001355, 6.306753], [4.726641, 1.576268, 7.882769], [3.153617, 0.001355, 9.455793], [4.733393, 1.576027, 11.034281], [3.153617, 3.154515, 0.004553], [4.726641, 4.727539, 1.579465], [3.150472, 3.15137, 3.154567], [4.728528, 4.729426, 4.732623], [3.150735, 3.151633, 6.306753], [4.728528, 4.729426, 7.880882], [3.150472, 3.15137, 9.458938], [4.726641, 4.727539, 11.03404], [3.1503, 6.303555, 0.004553], [4.726641, 7.879572, 1.579465], [3.150735, 6.303555, 3.15483], [4.728528, 7.877685, 4.732623], [3.153436, 6.303555, 6.306753], [4.728528, 7.877685, 7.880882], [3.150735, 6.303555, 9.458675], [4.726641, 7.879572, 11.03404], [3.153617, 9.452595, 0.004553], [4.733393, 11.031084, 1.579224], [3.150472, 9.455741, 3.154567], [4.726641, 11.030843, 4.730736], [3.150735, 9.455478, 6.306753], [4.726641, 11.030843, 7.882769], [3.150472, 9.455741, 9.458938], [4.733393, 11.031084, 11.034281], [6.302657, 0.001355, 0.004553], [7.871922, 1.576027, 1.579224], [6.302657, 0.001355, 3.154395], [7.878674, 1.576268, 4.730736], [6.302657, 0.001355, 6.306753], [7.878674, 1.576268, 7.882769], [6.302657, 0.001355, 9.45911], [7.871922, 1.576027, 11.034281], [6.302657, 3.151198, 0.004553], [7.878674, 4.727539, 1.579465], [6.302657, 3.151633, 3.15483], [7.876787, 4.729426, 4.732623], [6.302657, 3.154334, 6.306753], [7.876787, 4.729426, 7.880882], [6.302657, 3.151633, 9.458675], [7.878674, 4.727539, 11.03404], [6.302657, 6.303555, 0.004553], [7.878674, 7.879572, 1.579465], [6.302657, 6.303555, 3.157532], [7.876787, 7.877685, 4.732623], [6.302657, 6.303555, 6.306753], [7.876787, 7.877685, 7.880882], [6.302657, 6.303555, 9.455974], [7.878674, 7.879572, 11.03404], [6.302657, 9.455913, 0.004553], [7.871922, 11.031084, 1.579224], [6.302657, 9.455478, 3.15483], [7.878674, 11.030843, 4.730736], [6.302657, 9.452776, 6.306753], [7.878674, 11.030843, 7.882769], [6.302657, 9.455478, 9.458675], [7.871922, 11.031084, 11.034281], [9.482368, 0.001355, 0.004553], [10.99986, 1.606352, 1.60955], [9.451697, 0.001355, 3.157713], [11.030186, 1.576027, 4.737488], [9.455015, 0.001355, 6.306753], [11.030186, 1.576027, 7.876017], [9.451697, 0.001355, 9.455793], [10.99986, 1.606352, 11.003956], [9.451697, 3.154515, 0.004553], [11.030186, 4.734291, 1.579224], [9.454843, 3.15137, 3.154567], [11.029945, 4.727539, 4.730736], [9.45458, 3.151633, 6.306753], [11.029945, 4.727539, 7.882769], [9.454843, 3.15137, 9.458938], [11.030186, 4.734291, 11.034281], [9.455015, 6.303555, 0.004553], [11.030186, 7.87282, 1.579224], [9.45458, 6.303555, 3.15483], [11.029945, 7.879572, 4.730736], [9.451878, 6.303555, 6.306753], [11.029945, 7.879572, 7.882769], [9.45458, 6.303555, 9.458675], [11.030186, 7.87282, 11.034281], [9.451697, 9.452595, 0.004553], [10.99986, 11.000758, 1.60955], [9.454843, 9.455741, 3.154567], [11.030186, 11.031084, 4.737488], [9.45458, 9.455478, 6.306753], [11.030186, 11.031084, 7.876017], [9.454843, 9.455741, 9.458938], [10.99986, 11.000758, 11.003956]]}, "relaxed_by_dft_angstrom": {"symbols": ["Mg", "Mo", "Mo", "Mo", "Mo", "Mo", "Mo", "Mo", "Mo", "Mo", "Mo", "Mo", "Mo", "Mo", "Mo", "Mo", "Mo", "Mo", "Mo", "Mo", "Mo", "Mo", "Mo", "Mo", "Mo", "Mo", "Mo", "Mo", "Mo", "Mo", "Mo", "Mo", "Mo", "Mo", "Mo", "Mo", "Mo", "Mo", "Mo", "Mo", "Mo", "Mo", "Mo", "Mo", "Mo", "Mo", "Mo", "Mo", "Mo", "Mo", "Mo", "Mo", "Mo", "Mo", "Mo", "Mo", "Mo", "Mo", "Mo", "Mo", "Mo", "Mo", "Mo", "Mo", "Mo", "Mo", "Mo", "Mo", "Mo", "Mo", "Mo", "Mo", "Mo", "Mo", "Mo", "Mo", "Mo", "Mo", "Mo", "Mo", "Mo", "Mo", "Mo", "Mo", "Mo", "Mo", "Mo", "Mo", "Mo", "Mo", "Mo", "Mo", "Mo", "Mo", "Mo", "Mo", "Mo", "Mo", "Mo", "Mo", "Mo", "Mo", "Mo", "Mo", "Mo", "Mo", "Mo", "Mo", "Mo", "Mo", "Mo", "Mo", "Mo", "Mo", "Mo", "Mo", "Mo", "Mo", "Mo", "Mo", "Mo", "Mo", "Mo", "Mo", "Mo", "Mo", "Mo", "Mo"], "cell": [[12.6044, 0.0, 0.0], [0.0, 12.6044, 0.0], [0.0, 0.0, 12.6044]], "positions": [[0.000457, 0.001355, 0.004553], [1.604421, 1.605319, 1.608516], [0.000457, 0.001355, 3.125448], [1.574461, 1.575359, 4.737452], [0.000457, 0.001355, 6.306753], [1.574461, 1.575359, 7.876054], [0.000457, 0.001355, 9.488057], [1.604421, 1.605319, 11.004989], [0.000457, 3.122251, 0.004553], [1.574461, 4.734254, 1.578556], [0.000457, 3.157863, 3.16106], [1.575797, 4.726042, 4.72924], [0.000457, 3.151444, 6.306753], [1.575797, 4.726042, 7.884266], [0.000457, 3.157863, 9.452445], [1.574461, 4.734254, 11.034949], [0.000457, 6.303555, 0.004553], [1.574461, 7.872856, 1.578556], [0.000457, 6.303555, 3.154641], [1.575797, 7.881068, 4.72924], [0.000457, 6.303555, 6.306753], [1.575797, 7.881068, 7.884266], [0.000457, 6.303555, 9.458864], [1.574461, 7.872856, 11.034949], [0.000457, 9.48486, 0.004553], [1.604421, 11.001792, 1.608516], [0.000457, 9.449248, 3.16106], [1.574461, 11.031752, 4.737452], [0.000457, 9.455667, 6.306753], [1.574461, 11.031752, 7.876054], [0.000457, 9.449248, 9.452445], [1.604421, 11.001792, 11.004989], [3.121353, 0.001355, 0.004553], [4.733356, 1.575359, 1.578556], [3.156965, 0.001355, 3.16106], [4.725144, 1.576695, 4.72924], [3.150546, 0.001355, 6.306753], [4.725144, 1.576695, 7.884266], [3.156965, 0.001355, 9.452445], [4.733356, 1.575359, 11.034949], [3.156965, 3.157863, 0.004553], [4.725144, 4.726042, 1.579892], [3.149125, 3.150023, 3.153221], [4.728662, 4.72956, 4.732758], [3.150303, 3.151201, 6.306753], [4.728662, 4.72956, 7.880748], [3.149125, 3.150023, 9.460285], [4.725144, 4.726042, 11.033613], [3.150546, 6.303555, 0.004553], [4.725144, 7.881068, 1.579892], [3.150303, 6.303555, 3.154399], [4.728662, 7.87755, 4.732758], [3.157735, 6.303555, 6.306753], [4.728662, 7.87755, 7.880748], [3.150303, 6.303555, 9.459107], [4.725144, 7.881068, 11.033613], [3.156965, 9.449248, 0.004553], [4.733356, 11.031752, 1.578556], [3.149125, 9.457087, 3.153221], [4.725144, 11.030416, 4.72924], [3.150303, 9.455909, 6.306753], [4.725144, 11.030416, 7.884266], [3.149125, 9.457087, 9.460285], [4.733356, 11.031752, 11.034949], [6.302657, 0.001355, 0.004553], [7.871958, 1.575359, 1.578556], [6.302657, 0.001355, 3.154641], [7.88017, 1.576695, 4.72924], [6.302657, 0.001355, 6.306753], [7.88017, 1.576695, 7.884266], [6.302657, 0.001355, 9.458864], [7.871958, 1.575359, 11.034949], [6.302657, 3.151444, 0.004553], [7.88017, 4.726042, 1.579892], [6.302657, 3.151201, 3.154399], [7.876652, 4.72956, 4.732758], [6.302657, 3.158633, 6.306753], [7.876652, 4.72956, 7.880748], [6.302657, 3.151201, 9.459107], [7.88017, 4.726042, 11.033613], [6.302657, 6.303555, 0.004553], [7.88017, 7.881068, 1.579892], [6.302657, 6.303555, 3.161831], [7.876652, 7.87755, 4.732758], [6.302657, 6.303555, 6.306753], [7.876652, 7.87755, 7.880748], [6.302657, 6.303555, 9.451675], [7.88017, 7.881068, 11.033613], [6.302657, 9.455667, 0.004553], [7.871958, 11.031752, 1.578556], [6.302657, 9.455909, 3.154399], [7.88017, 11.030416, 4.72924], [6.302657, 9.448477, 6.306753], [7.88017, 11.030416, 7.884266], [6.302657, 9.455909, 9.459107], [7.871958, 11.031752, 11.034949], [9.483962, 0.001355, 0.004553], [11.000894, 1.605319, 1.608516], [9.44835, 0.001355, 3.16106], [11.030854, 1.575359, 4.737452], [9.454769, 0.001355, 6.306753], [11.030854, 1.575359, 7.876054], [9.44835, 0.001355, 9.452445], [11.000894, 1.605319, 11.004989], [9.44835, 3.157863, 0.004553], [11.030854, 4.734254, 1.578556], [9.456189, 3.150023, 3.153221], [11.029518, 4.726042, 4.72924], [9.455011, 3.151201, 6.306753], [11.029518, 4.726042, 7.884266], [9.456189, 3.150023, 9.460285], [11.030854, 4.734254, 11.034949], [9.454769, 6.303555, 0.004553], [11.030854, 7.872856, 1.578556], [9.455011, 6.303555, 3.154399], [11.029518, 7.881068, 4.72924], [9.447579, 6.303555, 6.306753], [11.029518, 7.881068, 7.884266], [9.455011, 6.303555, 9.459107], [11.030854, 7.872856, 11.034949], [9.44835, 9.449248, 0.004553], [11.000894, 11.001792, 1.608516], [9.456189, 9.457087, 3.153221], [11.030854, 11.031752, 4.737452], [9.455011, 9.455909, 6.306753], [11.030854, 11.031752, 7.876054], [9.456189, 9.457087, 9.460285], [11.000894, 11.001792, 11.004989]]}}, {"cell": "clean Σ3(111) tilt boundary", "k_mesh": [5, 5, 2], "energy_eV": -476871.49597638065, "stress_GPa": [[2.1327, -0.0106, -0.0031], [-0.0106, 2.119, -0.0477], [-0.0031, -0.0477, 0.9486]], "total_site_moment_bohr_magnetons": 0.0, "start_made_by": "relaxation in the learned potential PET-OMat", "start_angstrom": {"symbols": ["Mo", "Mo", "Mo", "Mo", "Mo", "Mo", "Mo", "Mo", "Mo", "Mo", "Mo", "Mo", "Mo", "Mo", "Mo", "Mo", "Mo", "Mo", "Mo", "Mo", "Mo", "Mo", "Mo", "Mo", "Mo", "Mo", "Mo", "Mo", "Mo", "Mo", "Mo", "Mo", "Mo", "Mo", "Mo", "Mo", "Mo", "Mo", "Mo", "Mo", "Mo", "Mo", "Mo", "Mo", "Mo", "Mo", "Mo", "Mo", "Mo", "Mo", "Mo", "Mo", "Mo", "Mo", "Mo", "Mo", "Mo", "Mo", "Mo", "Mo", "Mo", "Mo", "Mo", "Mo", "Mo", "Mo", "Mo", "Mo", "Mo", "Mo", "Mo", "Mo", "Mo", "Mo", "Mo", "Mo", "Mo", "Mo", "Mo", "Mo", "Mo", "Mo", "Mo", "Mo", "Mo", "Mo", "Mo", "Mo", "Mo", "Mo", "Mo", "Mo", "Mo", "Mo", "Mo", "Mo"], "cell": [[8.912657, 0.0, 0.0], [4.456328, 7.718587, 0.0], [-1.931076, 0.771859, 22.430559]], "positions": [[-0.902626, 1.562331, 17.290466], [1.399694, 2.72393, 18.512611], [3.628939, 4.012371, 19.229863], [-0.82497, 1.433999, 20.139424], [1.400977, 2.724007, 21.103054], [3.631038, 4.007791, 21.969558], [1.105023, 0.664023, 0.485486], [3.335085, 1.947806, 1.35199], [5.561031, 3.237814, 2.315621], [1.107122, 0.659443, 3.225182], [3.336367, 1.947883, 3.942433], [5.638687, 3.109482, 5.164578], [1.254547, 2.976905, 16.066221], [5.712955, 8.122096, 15.34456], [3.481143, 1.694458, 14.435229], [1.254851, 2.977047, 13.47698], [5.709964, 8.125701, 12.613772], [3.482292, 1.692371, 11.679407], [1.25377, 2.979443, 10.775637], [1.254262, 0.405406, 9.841272], [3.48121, 1.694767, 8.978065], [1.254918, 2.977355, 8.019815], [1.25127, 0.409011, 7.110484], [3.481514, 1.694908, 6.388823], [1.325538, 5.421625, 17.290466], [3.627858, 6.583223, 18.512611], [5.857103, 7.871664, 19.229863], [1.403195, 5.293293, 20.139424], [3.629141, 6.5833, 21.103054], [5.859202, 7.867084, 21.969558], [3.333187, 4.523316, 0.485486], [5.563249, 5.8071, 1.35199], [7.789195, 7.097108, 2.315621], [3.335286, 4.518736, 3.225182], [5.564531, 5.807177, 3.942433], [7.866851, 6.968776, 5.164578], [3.482712, 6.836199, 16.066221], [3.484791, 4.262803, 15.34456], [5.709307, 5.553752, 14.435229], [3.483015, 6.83634, 13.47698], [3.4818, 4.266408, 12.613772], [5.710456, 5.551664, 11.679407], [3.481934, 6.838736, 10.775637], [3.482426, 4.264699, 9.841272], [5.709375, 5.55406, 8.978065], [3.483082, 6.836649, 8.019815], [3.479435, 4.268304, 7.110484], [5.709678, 5.554202, 6.388823], [3.553702, 1.562331, 17.290466], [5.856023, 2.72393, 18.512611], [8.085267, 4.012371, 19.229863], [3.631359, 1.433999, 20.139424], [5.857305, 2.724007, 21.103054], [8.087367, 4.007791, 21.969558], [5.561351, 0.664023, 0.485486], [7.791413, 1.947806, 1.35199], [10.017359, 3.237814, 2.315621], [5.56345, 0.659443, 3.225182], [7.792695, 1.947883, 3.942433], [10.095016, 3.109482, 5.164578], [5.710876, 2.976905, 16.066221], [10.169283, 8.122096, 15.34456], [7.937472, 1.694458, 14.435229], [5.711179, 2.977047, 13.47698], [10.166292, 8.125701, 12.613772], [7.93862, 1.692371, 11.679407], [5.710098, 2.979443, 10.775637], [5.71059, 0.405406, 9.841272], [7.937539, 1.694767, 8.978065], [5.711246, 2.977355, 8.019815], [5.707599, 0.409011, 7.110484], [7.937842, 1.694908, 6.388823], [5.781867, 5.421625, 17.290466], [8.084187, 6.583223, 18.512611], [10.313432, 7.871664, 19.229863], [5.859523, 5.293293, 20.139424], [8.085469, 6.5833, 21.103054], [10.315531, 7.867084, 21.969558], [7.789516, 4.523316, 0.485486], [10.019577, 5.8071, 1.35199], [12.245523, 7.097108, 2.315621], [7.791615, 4.518736, 3.225182], [10.020859, 5.807177, 3.942433], [12.32318, 6.968776, 5.164578], [7.93904, 6.836199, 16.066221], [7.941119, 4.262803, 15.34456], [10.165636, 5.553752, 14.435229], [7.939343, 6.83634, 13.47698], [7.938128, 4.266408, 12.613772], [10.166784, 5.551664, 11.679407], [7.938262, 6.838736, 10.775637], [7.938754, 4.264699, 9.841272], [10.165703, 5.55406, 8.978065], [7.93941, 6.836649, 8.019815], [7.935763, 4.268304, 7.110484], [10.166006, 5.554202, 6.388823]]}, "relaxed_by_dft_angstrom": {"symbols": ["Mo", "Mo", "Mo", "Mo", "Mo", "Mo", "Mo", "Mo", "Mo", "Mo", "Mo", "Mo", "Mo", "Mo", "Mo", "Mo", "Mo", "Mo", "Mo", "Mo", "Mo", "Mo", "Mo", "Mo", "Mo", "Mo", "Mo", "Mo", "Mo", "Mo", "Mo", "Mo", "Mo", "Mo", "Mo", "Mo", "Mo", "Mo", "Mo", "Mo", "Mo", "Mo", "Mo", "Mo", "Mo", "Mo", "Mo", "Mo", "Mo", "Mo", "Mo", "Mo", "Mo", "Mo", "Mo", "Mo", "Mo", "Mo", "Mo", "Mo", "Mo", "Mo", "Mo", "Mo", "Mo", "Mo", "Mo", "Mo", "Mo", "Mo", "Mo", "Mo", "Mo", "Mo", "Mo", "Mo", "Mo", "Mo", "Mo", "Mo", "Mo", "Mo", "Mo", "Mo", "Mo", "Mo", "Mo", "Mo", "Mo", "Mo", "Mo", "Mo", "Mo", "Mo", "Mo", "Mo"], "cell": [[8.912657, 0.0, 0.0], [4.456328, 7.718587, 0.0], [-1.931076, 0.771859, 22.430559]], "positions": [[-0.900266, 1.562659, 17.299248], [1.403379, 2.722577, 18.505559], [3.626514, 4.017454, 19.21225], [-0.82319, 1.432791, 20.157596], [1.39836, 2.728034, 21.085466], [3.630454, 4.008203, 21.99138], [1.105607, 0.66361, 0.463664], [3.337702, 1.943779, 1.369579], [5.559251, 3.239023, 2.297448], [1.109548, 0.654359, 3.242795], [3.332682, 1.949237, 3.949485], [5.636327, 3.109155, 5.155797], [1.253321, 2.978602, 16.075356], [5.714002, 8.118224, 15.353528], [3.479322, 1.69687, 14.428457], [1.25583, 2.973703, 13.498294], [5.709014, 8.126909, 12.601157], [3.481327, 1.693572, 11.690782], [1.254734, 2.978241, 10.764262], [1.255211, 0.404198, 9.853887], [3.480231, 1.69811, 8.95675], [1.256739, 2.974943, 8.026587], [1.250223, 0.412883, 7.101516], [3.48274, 1.693211, 6.379689], [1.327898, 5.421952, 17.299248], [3.631543, 6.58187, 18.505559], [5.854678, 7.876748, 19.21225], [1.404974, 5.292084, 20.157596], [3.626524, 6.587328, 21.085466], [5.858618, 7.867497, 21.99138], [3.333771, 4.522904, 0.463664], [5.565866, 5.803073, 1.369579], [7.787415, 7.098316, 2.297448], [3.337712, 4.513653, 3.242795], [5.560846, 5.80853, 3.949485], [7.864491, 6.968448, 5.155797], [3.481485, 6.837896, 16.075356], [3.485838, 4.258931, 15.353528], [5.707486, 5.556164, 14.428457], [3.483994, 6.832996, 13.498294], [3.48085, 4.267615, 12.601157], [5.709491, 5.552866, 11.690782], [3.482898, 6.837535, 10.764262], [3.483375, 4.263492, 9.853887], [5.708395, 5.557404, 8.95675], [3.484903, 6.834237, 8.026587], [3.478387, 4.272176, 7.101516], [5.710904, 5.552505, 6.379689], [3.556062, 1.562659, 17.299248], [5.859707, 2.722577, 18.505559], [8.082842, 4.017454, 19.21225], [3.633139, 1.432791, 20.157596], [5.854688, 2.728034, 21.085466], [8.086783, 4.008203, 21.99138], [5.561936, 0.66361, 0.463664], [7.79403, 1.943779, 1.369579], [10.01558, 3.239023, 2.297448], [5.565876, 0.654359, 3.242795], [7.789011, 1.949237, 3.949485], [10.092656, 3.109155, 5.155797], [5.70965, 2.978602, 16.075356], [10.17033, 8.118224, 15.353528], [7.935651, 1.69687, 14.428457], [5.712159, 2.973703, 13.498294], [10.165342, 8.126909, 12.601157], [7.937656, 1.693572, 11.690782], [5.711063, 2.978241, 10.764262], [5.71154, 0.404198, 9.853887], [7.936559, 1.69811, 8.95675], [5.713068, 2.974943, 8.026587], [5.706552, 0.412883, 7.101516], [7.939069, 1.693211, 6.379689], [5.784226, 5.421952, 17.299248], [8.087871, 6.58187, 18.505559], [10.311006, 7.876748, 19.21225], [5.861303, 5.292084, 20.157596], [8.082852, 6.587328, 21.085466], [10.314947, 7.867497, 21.99138], [7.7901, 4.522904, 0.463664], [10.022194, 5.803073, 1.369579], [12.243744, 7.098316, 2.297448], [7.79404, 4.513653, 3.242795], [10.017175, 5.80853, 3.949485], [12.32082, 6.968448, 5.155797], [7.937814, 6.837896, 16.075356], [7.942166, 4.258931, 15.353528], [10.163815, 5.556164, 14.428457], [7.940323, 6.832996, 13.498294], [7.937178, 4.267615, 12.601157], [10.16582, 5.552866, 11.690782], [7.939227, 6.837535, 10.764262], [7.939704, 4.263492, 9.853887], [10.164723, 5.557404, 8.95675], [7.941232, 6.834237, 8.026587], [7.934716, 4.272176, 7.101516], [10.167233, 5.552505, 6.379689]]}}, {"cell": "Σ3(111) tilt boundary with one Mg", "site": "in place of one Mo, 0.0 Å from site 3, 14 neighbours at 2.84–3.30 Å and the next at 4.45", "energy_from_the_grain_eV": -0.678, "k_mesh": [5, 5, 2], "energy_eV": -473830.1571353597, "stress_GPa": [[1.7101, 0.0044, 0.1673], [0.0044, 1.6969, -0.2942], [0.1673, -0.2942, 0.4133]], "total_site_moment_bohr_magnetons": 0.0, "start_made_by": "relaxation in the learned potential PET-OMat", "start_angstrom": {"symbols": ["Mo", "Mo", "Mo", "Mo", "Mo", "Mo", "Mo", "Mo", "Mo", "Mo", "Mo", "Mo", "Mo", "Mo", "Mo", "Mo", "Mo", "Mo", "Mo", "Mo", "Mo", "Mo", "Mo", "Mo", "Mo", "Mo", "Mo", "Mo", "Mo", "Mo", "Mo", "Mo", "Mo", "Mo", "Mo", "Mo", "Mo", "Mo", "Mo", "Mo", "Mo", "Mo", "Mo", "Mo", "Mo", "Mo", "Mo", "Mo", "Mg", "Mo", "Mo", "Mo", "Mo", "Mo", "Mo", "Mo", "Mo", "Mo", "Mo", "Mo", "Mo", "Mo", "Mo", "Mo", "Mo", "Mo", "Mo", "Mo", "Mo", "Mo", "Mo", "Mo", "Mo", "Mo", "Mo", "Mo", "Mo", "Mo", "Mo", "Mo", "Mo", "Mo", "Mo", "Mo", "Mo", "Mo", "Mo", "Mo", "Mo", "Mo", "Mo", "Mo", "Mo", "Mo", "Mo", "Mo"], "cell": [[8.912657, 0.0, 0.0], [4.456328, 7.718587, 0.0], [-1.931076, 0.771859, 22.430559]], "positions": [[-0.897309, 1.546822, 17.307565], [1.342174, 2.763577, 18.552098], [3.629644, 4.020913, 19.195959], [-0.821808, 1.426876, 20.188305], [1.393673, 2.745885, 21.095116], [3.634691, 4.01964, 22.001962], [1.109209, 0.671583, 0.473307], [3.340547, 1.956426, 1.379254], [5.563053, 3.247808, 2.304408], [1.113163, 0.665504, 3.251954], [3.335788, 1.961802, 3.956544], [5.637804, 3.113752, 5.161436], [1.227591, 2.998343, 16.092497], [5.716304, 8.119106, 15.365596], [3.4811, 1.689493, 14.409706], [1.249794, 2.972186, 13.503715], [5.709095, 8.124481, 12.598462], [3.480651, 1.688582, 11.698308], [1.252753, 2.974377, 10.767902], [1.256358, 0.402257, 9.857185], [3.47842, 1.695506, 8.95663], [1.254601, 2.972305, 8.02973], [1.248515, 0.411098, 7.103867], [3.48099, 1.691715, 6.385072], [1.347018, 5.435606, 17.304197], [3.631244, 6.60005, 18.509035], [5.864462, 7.890799, 19.207526], [1.422598, 5.314733, 20.183188], [3.631967, 6.596069, 21.084831], [5.863974, 7.87971, 22.003931], [3.34046, 4.537049, 0.47313], [5.569239, 5.815128, 1.37853], [7.793964, 7.111774, 2.304612], [3.341754, 4.525859, 3.251163], [5.564917, 5.820627, 3.955871], [7.865481, 6.971489, 5.161272], [3.483505, 6.829892, 16.082893], [3.483616, 4.256079, 15.356313], [5.688366, 5.559795, 14.406539], [3.479986, 6.832816, 13.508342], [3.478912, 4.260576, 12.596279], [5.704548, 5.551039, 11.690743], [3.481515, 6.833877, 10.765243], [3.482015, 4.256739, 9.857206], [5.706394, 5.554432, 8.958193], [3.48326, 6.831321, 8.031237], [3.476787, 4.270392, 7.103738], [5.708603, 5.551473, 6.384306], [3.564965, 1.572767, 17.300471], [5.913749, 2.747517, 18.520521], [8.076926, 4.045104, 19.213439], [3.635494, 1.45015, 20.186842], [5.863169, 2.745472, 21.093499], [8.08889, 4.022579, 22.000023], [5.564704, 0.676584, 0.466613], [7.797524, 1.956626, 1.377199], [10.019133, 3.251034, 2.304747], [5.569852, 0.665658, 3.257552], [7.793694, 1.96197, 3.956643], [10.093774, 3.113215, 5.160606], [5.746243, 3.015243, 16.066234], [10.161181, 8.11851, 15.379529], [7.935431, 1.675991, 14.421321], [5.718062, 2.972293, 13.500115], [10.163498, 8.12351, 12.601399], [7.936785, 1.685485, 11.691732], [5.710826, 2.974156, 10.766997], [5.70795, 0.402211, 9.856996], [7.935392, 1.694592, 8.959451], [5.711839, 2.972232, 8.030148], [5.705229, 0.41082, 7.103962], [7.936956, 1.691191, 6.384284], [5.767722, 5.437956, 17.298332], [8.101221, 6.56191, 18.498471], [10.314245, 7.88918, 19.220427], [5.850431, 5.313724, 20.175215], [8.085444, 6.594985, 21.089493], [10.315974, 7.880549, 22.006532], [7.790493, 4.537258, 0.472497], [10.025142, 5.814849, 1.376058], [12.244446, 7.111953, 2.305112], [7.797501, 4.525672, 3.249892], [10.020735, 5.819679, 3.956615], [12.322297, 6.97194, 5.161631], [7.924584, 6.763909, 16.039633], [7.950888, 4.24138, 15.359815], [10.178484, 5.559136, 14.414364], [7.939808, 6.820017, 13.49831], [7.937623, 4.261208, 12.602022], [10.168291, 5.550757, 11.691062], [7.938276, 6.832777, 10.765131], [7.938554, 4.259721, 9.856609], [10.164051, 5.554191, 8.958868], [7.93956, 6.83089, 8.030341], [7.933262, 4.269997, 7.104733], [10.165537, 5.55128, 6.384515]]}, "relaxed_by_dft_angstrom": {"symbols": ["Mo", "Mo", "Mo", "Mo", "Mo", "Mo", "Mo", "Mo", "Mo", "Mo", "Mo", "Mo", "Mo", "Mo", "Mo", "Mo", "Mo", "Mo", "Mo", "Mo", "Mo", "Mo", "Mo", "Mo", "Mo", "Mo", "Mo", "Mo", "Mo", "Mo", "Mo", "Mo", "Mo", "Mo", "Mo", "Mo", "Mo", "Mo", "Mo", "Mo", "Mo", "Mo", "Mo", "Mo", "Mo", "Mo", "Mo", "Mo", "Mg", "Mo", "Mo", "Mo", "Mo", "Mo", "Mo", "Mo", "Mo", "Mo", "Mo", "Mo", "Mo", "Mo", "Mo", "Mo", "Mo", "Mo", "Mo", "Mo", "Mo", "Mo", "Mo", "Mo", "Mo", "Mo", "Mo", "Mo", "Mo", "Mo", "Mo", "Mo", "Mo", "Mo", "Mo", "Mo", "Mo", "Mo", "Mo", "Mo", "Mo", "Mo", "Mo", "Mo", "Mo", "Mo", "Mo", "Mo"], "cell": [[8.912657, 0.0, 0.0], [4.456328, 7.718587, 0.0], [-1.931076, 0.771859, 22.430559]], "positions": [[-0.901192, 1.543206, 17.294648], [1.331716, 2.790545, 18.560392], [3.621461, 4.023716, 19.226977], [-0.829802, 1.4345, 20.181565], [1.385926, 2.755606, 21.108915], [3.628527, 4.026354, 22.004326], [1.104235, 0.677014, 0.483821], [3.335403, 1.962401, 1.383982], [5.560157, 3.249734, 2.307558], [1.110263, 0.66657, 3.261501], [3.334382, 1.963589, 3.957755], [5.63596, 3.116643, 5.160718], [1.221065, 2.97972, 16.080513], [5.732544, 8.105751, 15.357094], [3.487475, 1.678899, 14.41623], [1.251738, 2.966669, 13.492259], [5.715536, 8.116092, 12.595937], [3.485019, 1.682384, 11.690508], [1.255675, 2.970571, 10.761225], [1.260882, 0.400151, 9.854796], [3.4804, 1.692947, 8.953914], [1.25522, 2.971601, 8.027227], [1.247559, 0.409155, 7.093491], [3.482017, 1.69104, 6.384215], [1.350688, 5.440228, 17.302335], [3.626194, 6.605615, 18.512836], [5.860666, 7.907961, 19.223924], [1.413189, 5.331035, 20.18094], [3.62712, 6.606465, 21.086386], [5.859677, 7.88959, 22.004427], [3.337237, 4.54704, 0.482873], [5.565061, 5.821721, 1.377104], [7.792995, 7.117243, 2.30924], [3.338841, 4.528171, 3.259637], [5.56682, 5.81787, 3.95573], [7.863122, 6.973825, 5.161234], [3.488736, 6.822779, 16.081702], [3.492893, 4.241132, 15.356661], [5.694722, 5.549433, 14.412256], [3.48832, 6.823798, 13.509969], [3.485459, 4.251166, 12.596363], [5.707786, 5.545205, 11.68257], [3.484765, 6.829264, 10.767154], [3.484509, 4.251183, 9.854231], [5.707062, 5.55244, 8.953882], [3.48361, 6.830843, 8.034343], [3.477424, 4.271446, 7.093696], [5.708713, 5.552523, 6.383224], [3.562489, 1.571543, 17.297075], [5.902528, 2.777426, 18.534099], [8.074422, 4.045024, 19.243407], [3.627546, 1.45794, 20.170969], [5.863201, 2.755498, 21.106711], [8.083703, 4.030001, 22.006051], [5.560864, 0.683719, 0.475247], [7.795314, 1.962136, 1.382856], [10.017857, 3.254704, 2.308361], [5.567031, 0.668408, 3.26082], [7.792306, 1.964696, 3.957415], [10.09167, 3.116418, 5.162034], [5.769908, 2.989139, 16.054918], [10.162556, 8.111561, 15.357105], [7.944484, 1.667182, 14.414784], [5.72795, 2.96757, 13.48763], [10.168389, 8.11536, 12.594917], [7.942146, 1.677956, 11.6826], [5.713667, 2.970908, 10.758923], [5.708717, 0.399933, 9.855991], [7.93704, 1.690925, 8.955463], [5.712945, 2.971925, 8.028402], [5.705527, 0.409416, 7.093542], [7.936972, 1.689571, 6.383159], [5.763222, 5.438064, 17.31256], [8.078382, 6.56208, 18.512064], [10.30229, 7.9002, 19.227113], [5.846159, 5.324372, 20.177455], [8.079481, 6.596218, 21.102477], [10.309184, 7.890682, 22.004178], [7.785117, 4.54576, 0.483152], [10.022349, 5.819842, 1.381917], [12.242092, 7.116575, 2.310926], [7.796554, 4.52789, 3.256953], [10.019602, 5.821845, 3.958773], [12.322871, 6.972808, 5.161502], [7.950639, 6.746122, 16.031955], [7.952522, 4.237443, 15.335888], [10.188867, 5.543414, 14.412632], [7.946498, 6.807226, 13.486497], [7.941767, 4.253948, 12.595026], [10.174898, 5.54397, 11.68318], [7.940795, 6.828109, 10.757749], [7.940969, 4.256532, 9.853345], [10.166671, 5.551927, 8.955419], [7.940472, 6.830047, 8.030489], [7.932914, 4.268763, 7.099787], [10.165897, 5.551552, 6.385098]]}}, {"cell": "Σ3(111) tilt boundary with one Mg", "site": "in place of one Mo, 0.3 Å from site 2, 13 neighbours at 2.73–3.33 Å and the next at 3.64", "energy_from_the_grain_eV": -0.284, "k_mesh": [5, 5, 2], "energy_eV": -473829.76592397643, "stress_GPa": [[1.6653, 0.0011, 0.1566], [0.0011, 1.6121, -0.1905], [0.1566, -0.1905, 0.633]], "total_site_moment_bohr_magnetons": 0.0, "start_made_by": "relaxation in the learned potential PET-OMat", "start_angstrom": {"symbols": ["Mo", "Mo", "Mo", "Mo", "Mo", "Mo", "Mo", "Mo", "Mo", "Mo", "Mo", "Mo", "Mo", "Mo", "Mo", "Mo", "Mo", "Mo", "Mo", "Mo", "Mo", "Mo", "Mo", "Mo", "Mo", "Mo", "Mo", "Mo", "Mo", "Mo", "Mo", "Mo", "Mo", "Mo", "Mo", "Mo", "Mo", "Mo", "Mo", "Mo", "Mo", "Mo", "Mo", "Mo", "Mo", "Mo", "Mo", "Mo", "Mo", "Mo", "Mo", "Mo", "Mo", "Mo", "Mo", "Mo", "Mo", "Mo", "Mo", "Mo", "Mo", "Mo", "Mo", "Mo", "Mo", "Mo", "Mo", "Mo", "Mo", "Mo", "Mo", "Mo", "Mo", "Mo", "Mo", "Mo", "Mo", "Mo", "Mo", "Mo", "Mo", "Mg", "Mo", "Mo", "Mo", "Mo", "Mo", "Mo", "Mo", "Mo", "Mo", "Mo", "Mo", "Mo", "Mo", "Mo"], "cell": [[8.912657, 0.0, 0.0], [4.456328, 7.718587, 0.0], [-1.931076, 0.771859, 22.430559]], "positions": [[-0.897107, 1.565702, 17.303688], [1.415666, 2.723141, 18.508121], [3.639699, 4.017095, 19.218759], [-0.813951, 1.429363, 20.161168], [1.412458, 2.726188, 21.088271], [3.640776, 4.002633, 21.999558], [1.11815, 0.658077, 0.45338], [3.353153, 1.941868, 1.374718], [5.549507, 3.219262, 2.298058], [1.126179, 0.647482, 3.221434], [3.350987, 1.945045, 3.971149], [5.624347, 3.095596, 5.145014], [1.244661, 2.985582, 16.079311], [5.70552, 8.1247, 15.358616], [3.469501, 1.704202, 14.432276], [1.246439, 2.980998, 13.502148], [5.698634, 8.134233, 12.604536], [3.470214, 1.7022, 11.693069], [1.244031, 2.986707, 10.767785], [1.239953, 0.411467, 9.855758], [3.468372, 1.707671, 8.95893], [1.248273, 2.982986, 8.036366], [1.230145, 0.42239, 7.101318], [3.467244, 1.707532, 6.392906], [1.330055, 5.422929, 17.302935], [3.652176, 6.57818, 18.509368], [5.86783, 7.876714, 19.219173], [1.418567, 5.296406, 20.161238], [3.63714, 6.587309, 21.086477], [5.873855, 7.870636, 22.000585], [3.349563, 4.522619, 0.454197], [5.60651, 5.784812, 1.378102], [7.804771, 7.124487, 2.302435], [3.356249, 4.510949, 3.224958], [5.495661, 5.853978, 3.970149], [7.869102, 7.004869, 5.143168], [3.470921, 6.845509, 16.081016], [3.477771, 4.266279, 15.358313], [5.697783, 5.563673, 14.433779], [3.474121, 6.840682, 13.501522], [3.470867, 4.276098, 12.604453], [5.698308, 5.561414, 11.694414], [3.470794, 6.846917, 10.766744], [3.47139, 4.277252, 9.855373], [5.694053, 5.568337, 8.958952], [3.469523, 6.847506, 8.012533], [3.464706, 4.289071, 7.09888], [5.712658, 5.553986, 6.382441], [3.558003, 1.565275, 17.303731], [5.872302, 2.731334, 18.508517], [8.096284, 4.017085, 19.219707], [3.651318, 1.429105, 20.160442], [5.868942, 2.723155, 21.084312], [8.10639, 4.002999, 22.000102], [5.581495, 0.657957, 0.451856], [7.809804, 1.97168, 1.380774], [10.062209, 3.217789, 2.297986], [5.584988, 0.648722, 3.218051], [7.803222, 1.83669, 3.958699], [10.107915, 3.09938, 5.143139], [5.700667, 2.984325, 16.078486], [10.162435, 8.125082, 15.357712], [7.926489, 1.703925, 14.43251], [5.701895, 2.981238, 13.501804], [10.155034, 8.134766, 12.603585], [7.926734, 1.702062, 11.695086], [5.698717, 2.986712, 10.767234], [5.702135, 0.411908, 9.854944], [7.924168, 1.708575, 8.958842], [5.69468, 2.983052, 8.034449], [5.701176, 0.42113, 7.0978], [7.927553, 1.738402, 6.38809], [5.787997, 5.42269, 17.302147], [8.092101, 6.578045, 18.508881], [10.324272, 7.876282, 19.202473], [5.875103, 5.290735, 20.185443], [8.099957, 6.586926, 21.085199], [10.32958, 7.865523, 22.004924], [7.80633, 4.521336, 0.447255], [10.012383, 5.784511, 1.380359], [12.262368, 7.09079, 2.245751], [7.817028, 4.502094, 3.540167], [10.12248, 5.86043, 3.966774], [12.317068, 6.985102, 5.119933], [7.930651, 6.845707, 16.079473], [7.933907, 4.266073, 15.358046], [10.154546, 5.562856, 14.432217], [7.930494, 6.841179, 13.501963], [7.926421, 4.275916, 12.605484], [10.154744, 5.561232, 11.694644], [7.927769, 6.847558, 10.766576], [7.927164, 4.274086, 9.861388], [10.153175, 5.567835, 8.958388], [7.927693, 6.850215, 8.031794], [7.919456, 4.286999, 7.122365], [10.132732, 5.547993, 6.383868]]}, "relaxed_by_dft_angstrom": {"symbols": ["Mo", "Mo", "Mo", "Mo", "Mo", "Mo", "Mo", "Mo", "Mo", "Mo", "Mo", "Mo", "Mo", "Mo", "Mo", "Mo", "Mo", "Mo", "Mo", "Mo", "Mo", "Mo", "Mo", "Mo", "Mo", "Mo", "Mo", "Mo", "Mo", "Mo", "Mo", "Mo", "Mo", "Mo", "Mo", "Mo", "Mo", "Mo", "Mo", "Mo", "Mo", "Mo", "Mo", "Mo", "Mo", "Mo", "Mo", "Mo", "Mo", "Mo", "Mo", "Mo", "Mo", "Mo", "Mo", "Mo", "Mo", "Mo", "Mo", "Mo", "Mo", "Mo", "Mo", "Mo", "Mo", "Mo", "Mo", "Mo", "Mo", "Mo", "Mo", "Mo", "Mo", "Mo", "Mo", "Mo", "Mo", "Mo", "Mo", "Mo", "Mo", "Mg", "Mo", "Mo", "Mo", "Mo", "Mo", "Mo", "Mo", "Mo", "Mo", "Mo", "Mo", "Mo", "Mo", "Mo"], "cell": [[8.912657, 0.0, 0.0], [4.456328, 7.718587, 0.0], [-1.931076, 0.771859, 22.430559]], "positions": [[-0.895416, 1.567303, 17.301506], [1.416725, 2.721647, 18.505729], [3.639776, 4.011362, 19.218972], [-0.814009, 1.426562, 20.150861], [1.41702, 2.72362, 21.088422], [3.64167, 3.997052, 21.986253], [1.123316, 0.653834, 0.453943], [3.355894, 1.938657, 1.358647], [5.557546, 3.212804, 2.302579], [1.138363, 0.653104, 3.187798], [3.359727, 1.946092, 3.994983], [5.628444, 3.104709, 5.125302], [1.245072, 2.984043, 16.078339], [5.704585, 8.122823, 15.361404], [3.4664, 1.704833, 14.429195], [1.244382, 2.983205, 13.506344], [5.694944, 8.134968, 12.608752], [3.466987, 1.703146, 11.69712], [1.240991, 2.990021, 10.775932], [1.232221, 0.413418, 9.858748], [3.463002, 1.7118, 8.971441], [1.245383, 2.986908, 8.042684], [1.228417, 0.42317, 7.107625], [3.462775, 1.704321, 6.421465], [1.329786, 5.423653, 17.299281], [3.661206, 6.574975, 18.505948], [5.872331, 7.879289, 19.222434], [1.421713, 5.299358, 20.150408], [3.639917, 6.583989, 21.080388], [5.878794, 7.873337, 21.98452], [3.354862, 4.520429, 0.455878], [5.613122, 5.7811, 1.366184], [7.811997, 7.119475, 2.303179], [3.358926, 4.500431, 3.188766], [5.487305, 5.857534, 3.976846], [7.867201, 6.993664, 5.138536], [3.463444, 6.847188, 16.081578], [3.478782, 4.266068, 15.361968], [5.696249, 5.563634, 14.440254], [3.472757, 6.841263, 13.500923], [3.468851, 4.277755, 12.608322], [5.69744, 5.562188, 11.698614], [3.466804, 6.849259, 10.776373], [3.466975, 4.283685, 9.858841], [5.68571, 5.573339, 8.967056], [3.465455, 6.845382, 7.993762], [3.462302, 4.287854, 7.096882], [5.719353, 5.556246, 6.395655], [3.555988, 1.56741, 17.29682], [5.875929, 2.740295, 18.507392], [8.101966, 4.01289, 19.221369], [3.657415, 1.426393, 20.147789], [5.873215, 2.719575, 21.082277], [8.113574, 3.998399, 21.987186], [5.586255, 0.653756, 0.452727], [7.814901, 1.979482, 1.381177], [10.068238, 3.212166, 2.305138], [5.581494, 0.651537, 3.183246], [7.811495, 1.821705, 3.980167], [10.103568, 3.103678, 5.128184], [5.697623, 2.974242, 16.077577], [10.161633, 8.125042, 15.351364], [7.925957, 1.705166, 14.433494], [5.699931, 2.984276, 13.504219], [10.15295, 8.136099, 12.607814], [7.924041, 1.705845, 11.700527], [5.692845, 2.989724, 10.774799], [5.700337, 0.414275, 9.856943], [7.921037, 1.704738, 8.972934], [5.688148, 2.988873, 8.039456], [5.694107, 0.424038, 7.109895], [7.920166, 1.751773, 6.418309], [5.788811, 5.421237, 17.316447], [8.085761, 6.572253, 18.504264], [10.326493, 7.874766, 19.18946], [5.877927, 5.289362, 20.183405], [8.106084, 6.583603, 21.081187], [10.332911, 7.865463, 21.996573], [7.80968, 4.518334, 0.454871], [10.010554, 5.777513, 1.372704], [12.267851, 7.090389, 2.251283], [7.818433, 4.506201, 3.511281], [10.143473, 5.862683, 3.97992], [12.310691, 6.991178, 5.080976], [7.936036, 6.849801, 16.077114], [7.931095, 4.26589, 15.364173], [10.152433, 5.561407, 14.432288], [7.927496, 6.840851, 13.503852], [7.922382, 4.276963, 12.609515], [10.149579, 5.561642, 11.698529], [7.923557, 6.851854, 10.775493], [7.922122, 4.277284, 9.859763], [10.154187, 5.571854, 8.968723], [7.921879, 6.85191, 8.041424], [7.916702, 4.282763, 7.145284], [10.112753, 5.550112, 6.40494]]}}, {"cell": "Σ3(111) tilt boundary with one Mg", "site": "in place of one Mo, 0.1 Å from site 4, 14 neighbours at 2.79–3.15 Å and the next at 4.44", "energy_from_the_grain_eV": 0.05, "k_mesh": [5, 5, 2], "energy_eV": -473829.4331599809, "stress_GPa": [[1.8278, -0.004, -0.041], [-0.004, 1.8197, -0.0507], [-0.041, -0.0507, 0.8758]], "total_site_moment_bohr_magnetons": 0.0, "start_made_by": "relaxation in the learned potential PET-OMat", "start_angstrom": {"symbols": ["Mo", "Mo", "Mo", "Mo", "Mo", "Mo", "Mo", "Mo", "Mo", "Mo", "Mo", "Mo", "Mo", "Mo", "Mo", "Mo", "Mo", "Mo", "Mo", "Mo", "Mo", "Mo", "Mo", "Mo", "Mo", "Mo", "Mo", "Mo", "Mo", "Mo", "Mo", "Mo", "Mo", "Mo", "Mo", "Mo", "Mo", "Mo", "Mo", "Mo", "Mo", "Mo", "Mo", "Mo", "Mo", "Mo", "Mo", "Mo", "Mo", "Mo", "Mo", "Mo", "Mo", "Mo", "Mo", "Mo", "Mo", "Mo", "Mo", "Mo", "Mo", "Mo", "Mo", "Mo", "Mo", "Mo", "Mo", "Mo", "Mo", "Mo", "Mo", "Mo", "Mo", "Mo", "Mo", "Mo", "Mo", "Mo", "Mo", "Mo", "Mg", "Mo", "Mo", "Mo", "Mo", "Mo", "Mo", "Mo", "Mo", "Mo", "Mo", "Mo", "Mo", "Mo", "Mo", "Mo"], "cell": [[8.912657, 0.0, 0.0], [4.456328, 7.718587, 0.0], [-1.931076, 0.771859, 22.430559]], "positions": [[-0.903913, 1.562663, 17.305203], [1.348804, 2.706841, 18.504701], [3.56718, 4.002646, 19.217485], [-0.877609, 1.420574, 20.151634], [1.34113, 2.713939, 21.103514], [3.56082, 3.987576, 21.98326], [1.031856, 0.642687, 0.478312], [3.279559, 1.930819, 1.364509], [5.500071, 3.226747, 2.297781], [1.102853, 0.672204, 3.2739], [3.274047, 1.936445, 3.962635], [5.648298, 3.10339, 5.181551], [1.301174, 3.00015, 16.076352], [5.760542, 8.138859, 15.358194], [3.528307, 1.717176, 14.433138], [1.304178, 2.993313, 13.500821], [5.758667, 8.146276, 12.603983], [3.531149, 1.712869, 11.694896], [1.304407, 2.997765, 10.767476], [1.303933, 0.421922, 9.857281], [3.530824, 1.716565, 8.964039], [1.311432, 2.993022, 8.038671], [1.298345, 0.430786, 7.101074], [3.53401, 1.710143, 6.39447], [1.325632, 5.424748, 17.304163], [3.578014, 6.566645, 18.51097], [5.799029, 7.867059, 19.216907], [1.347195, 5.274036, 20.15101], [3.576339, 6.569886, 21.090297], [5.80067, 7.866712, 21.982934], [3.274155, 4.52521, 0.477047], [5.55486, 5.763652, 1.360269], [7.727373, 7.083276, 2.297546], [3.27989, 4.442008, 3.275052], [5.468878, 5.813845, 3.939546], [7.871593, 6.95785, 5.181359], [3.529699, 6.857988, 16.079483], [3.533191, 4.279699, 15.357837], [5.756739, 5.576215, 14.433187], [3.532493, 6.852433, 13.500696], [3.530692, 4.287303, 12.603907], [5.759244, 5.572109, 11.693986], [3.532431, 6.856902, 10.765935], [3.534469, 4.285066, 9.856932], [5.756875, 5.576998, 8.956423], [3.536763, 6.853306, 8.029115], [3.529191, 4.29437, 7.099893], [5.775089, 5.56426, 6.360428], [3.555133, 1.562868, 17.304877], [5.805081, 2.711194, 18.512604], [8.031199, 4.002292, 19.217884], [3.572605, 1.420142, 20.151441], [5.797888, 2.722538, 21.091273], [8.039887, 3.987903, 21.985192], [5.51993, 0.640919, 0.475301], [7.734604, 1.979381, 1.366463], [9.953257, 3.227051, 2.303829], [5.456617, 0.673375, 3.264421], [7.725647, 1.891521, 3.940047], [10.081647, 3.10994, 5.189236], [5.757788, 2.997173, 16.08056], [10.217277, 8.138152, 15.357243], [7.985213, 1.716974, 14.432434], [5.760177, 2.993107, 13.502439], [10.214735, 8.146748, 12.603513], [7.987129, 1.713017, 11.695092], [5.761403, 2.997765, 10.767244], [5.764454, 0.422321, 9.8564], [7.98588, 1.716402, 8.956553], [5.762391, 2.994236, 8.035552], [5.759712, 0.431146, 7.09548], [7.9943, 1.728644, 6.374571], [5.782115, 5.422361, 17.306105], [8.031506, 6.566225, 18.511769], [10.255292, 7.86427, 19.226999], [5.803658, 5.278156, 20.167], [8.018984, 6.569483, 21.091058], [10.258103, 7.853501, 21.955411], [7.732477, 4.508477, 0.474661], [9.920919, 5.767176, 1.365166], [12.189218, 7.08038, 2.293343], [7.738898, 4.499816, 3.303905], [9.996597, 5.82196, 3.941357], [12.325959, 6.9614, 5.198897], [7.986033, 6.858085, 16.080072], [7.988049, 4.279623, 15.35784], [10.213303, 5.57687, 14.432129], [7.988314, 6.852648, 13.502245], [7.986361, 4.287443, 12.60466], [10.215256, 5.572404, 11.694857], [7.989199, 6.856447, 10.767257], [7.990183, 4.282773, 9.859903], [10.214754, 5.57698, 8.956257], [7.992247, 6.855613, 8.036028], [7.980665, 4.294349, 7.112264], [10.20454, 5.558929, 6.372406]]}, "relaxed_by_dft_angstrom": {"symbols": ["Mo", "Mo", "Mo", "Mo", "Mo", "Mo", "Mo", "Mo", "Mo", "Mo", "Mo", "Mo", "Mo", "Mo", "Mo", "Mo", "Mo", "Mo", "Mo", "Mo", "Mo", "Mo", "Mo", "Mo", "Mo", "Mo", "Mo", "Mo", "Mo", "Mo", "Mo", "Mo", "Mo", "Mo", "Mo", "Mo", "Mo", "Mo", "Mo", "Mo", "Mo", "Mo", "Mo", "Mo", "Mo", "Mo", "Mo", "Mo", "Mo", "Mo", "Mo", "Mo", "Mo", "Mo", "Mo", "Mo", "Mo", "Mo", "Mo", "Mo", "Mo", "Mo", "Mo", "Mo", "Mo", "Mo", "Mo", "Mo", "Mo", "Mo", "Mo", "Mo", "Mo", "Mo", "Mo", "Mo", "Mo", "Mo", "Mo", "Mo", "Mg", "Mo", "Mo", "Mo", "Mo", "Mo", "Mo", "Mo", "Mo", "Mo", "Mo", "Mo", "Mo", "Mo", "Mo", "Mo"], "cell": [[8.912657, 0.0, 0.0], [4.456328, 7.718587, 0.0], [-1.931076, 0.771859, 22.430559]], "positions": [[-0.905021, 1.561472, 17.300084], [1.343905, 2.713563, 18.510763], [3.566202, 4.005853, 19.224557], [-0.880614, 1.423575, 20.146832], [1.343088, 2.717621, 21.098531], [3.557524, 3.991397, 21.977696], [1.028659, 0.647375, 0.480078], [3.277899, 1.935526, 1.358407], [5.505051, 3.237059, 2.30172], [1.097863, 0.688484, 3.269607], [3.277984, 1.936584, 3.93155], [5.644068, 3.099982, 5.193112], [1.30432, 2.993318, 16.080739], [5.760421, 8.133053, 15.35796], [3.529407, 1.714124, 14.430397], [1.306076, 2.989511, 13.502437], [5.760717, 8.141467, 12.604622], [3.533553, 1.710079, 11.693936], [1.308402, 2.994336, 10.770649], [1.305315, 0.417608, 9.860505], [3.531501, 1.712011, 8.952973], [1.318983, 2.987293, 8.046133], [1.295555, 0.421221, 7.110863], [3.53144, 1.710949, 6.357876], [1.325081, 5.428434, 17.298144], [3.57751, 6.569698, 18.507997], [5.799023, 7.873186, 19.224897], [1.344911, 5.28056, 20.144289], [3.578849, 6.572512, 21.091944], [5.79826, 7.871862, 21.97718], [3.269606, 4.529841, 0.480362], [5.559579, 5.765348, 1.35767], [7.723408, 7.076864, 2.302482], [3.269732, 4.44346, 3.272257], [5.461641, 5.821932, 3.9361], [7.873143, 6.964305, 5.193891], [3.529766, 6.854247, 16.076549], [3.533491, 4.273239, 15.358869], [5.759952, 5.571893, 14.433806], [3.532739, 6.84849, 13.500638], [3.534362, 4.285498, 12.605242], [5.762964, 5.56898, 11.695905], [3.534363, 6.854942, 10.768046], [3.538022, 4.284572, 9.860244], [5.757114, 5.573236, 8.961704], [3.537621, 6.85103, 8.033988], [3.530607, 4.291919, 7.111653], [5.778854, 5.559537, 6.358122], [3.554032, 1.563366, 17.297841], [5.801798, 2.717948, 18.510814], [8.032425, 4.005392, 19.225168], [3.570216, 1.42414, 20.145841], [5.796947, 2.730225, 21.088745], [8.04009, 3.990717, 21.977218], [5.51949, 0.642366, 0.479918], [7.734611, 1.988122, 1.359981], [9.941587, 3.23661, 2.311152], [5.460768, 0.676653, 3.245105], [7.718103, 1.882145, 3.933288], [10.086619, 3.106079, 5.210159], [5.759456, 2.98857, 16.076598], [10.216949, 8.133771, 15.355992], [7.990233, 1.713974, 14.432664], [5.760771, 2.988403, 13.502628], [10.218097, 8.142853, 12.604193], [7.990401, 1.711693, 11.695913], [5.761722, 2.993563, 10.768303], [5.767687, 0.419492, 9.858627], [7.986746, 1.710772, 8.960052], [5.760395, 2.988614, 8.036957], [5.764269, 0.421886, 7.097288], [8.000604, 1.737913, 6.373048], [5.781775, 5.420496, 17.317542], [8.023925, 6.568987, 18.508103], [10.255097, 7.867285, 19.241265], [5.800303, 5.282838, 20.170204], [8.015428, 6.573084, 21.088945], [10.25397, 7.858802, 21.938634], [7.730542, 4.511851, 0.473176], [9.915462, 5.768423, 1.358879], [12.194571, 7.077851, 2.304752], [7.730428, 4.512399, 3.338949], [10.004146, 5.837862, 3.936973], [12.316163, 6.971931, 5.167569], [7.990239, 6.855261, 16.07591], [7.987382, 4.273648, 15.358629], [10.215982, 5.569669, 14.433453], [7.99023, 6.849314, 13.502124], [7.988655, 4.284328, 12.60767], [10.216806, 5.56857, 11.695594], [7.992156, 6.856367, 10.76855], [7.990563, 4.281894, 9.85619], [10.216782, 5.573622, 8.959993], [7.994844, 6.858249, 8.036584], [7.985397, 4.28453, 7.138997], [10.199393, 5.545561, 6.370854]]}}, {"cell": "clean Σ5(310) tilt boundary", "k_mesh": [4, 3, 2], "energy_eV": -536478.7036538422, "stress_GPa": [[3.341, 0.0, -0.0], [0.0, 1.9473, -0.0], [-0.0, -0.0, 0.4191]], "total_site_moment_bohr_magnetons": 0.0, "start_made_by": "relaxation in the learned potential PET-OMat", "start_angstrom": {"symbols": ["Mo", "Mo", "Mo", "Mo", "Mo", "Mo", "Mo", "Mo", "Mo", "Mo", "Mo", "Mo", "Mo", "Mo", "Mo", "Mo", "Mo", "Mo", "Mo", "Mo", "Mo", "Mo", "Mo", "Mo", "Mo", "Mo", "Mo", "Mo", "Mo", "Mo", "Mo", "Mo", "Mo", "Mo", "Mo", "Mo", "Mo", "Mo", "Mo", "Mo", "Mo", "Mo", "Mo", "Mo", "Mo", "Mo", "Mo", "Mo", "Mo", "Mo", "Mo", "Mo", "Mo", "Mo", "Mo", "Mo", "Mo", "Mo", "Mo", "Mo", "Mo", "Mo", "Mo", "Mo", "Mo", "Mo", "Mo", "Mo", "Mo", "Mo", "Mo", "Mo", "Mo", "Mo", "Mo", "Mo", "Mo", "Mo", "Mo", "Mo", "Mo", "Mo", "Mo", "Mo", "Mo", "Mo", "Mo", "Mo", "Mo", "Mo", "Mo", "Mo", "Mo", "Mo", "Mo", "Mo", "Mo", "Mo", "Mo", "Mo", "Mo", "Mo", "Mo", "Mo", "Mo", "Mo", "Mo", "Mo"], "cell": [[9.4533, 0.0, 0.0], [0.0, 9.964653, 0.0], [0.0, 0.0, 18.447028]], "positions": [[1.595761, 3.231498, 14.533209], [3.253524, 1.236072, 15.439747], [3.229547, 4.246029, 16.446156], [1.664673, 2.236497, 17.459469], [0.089123, 0.262707, 18.42249], [3.229547, 3.235501, 0.988775], [1.677974, 1.263132, 1.995184], [1.595761, 4.250032, 2.901722], [3.5426, 2.213315, 4.105708], [1.96705, 0.285889, 13.329222], [2.338338, 3.231498, 12.125236], [0.680576, 1.236072, 11.218698], [3.855652, 4.246029, 10.212289], [2.269427, 2.236497, 9.198976], [0.693877, 0.262707, 8.235955], [3.855652, 3.235501, 7.222642], [2.256126, 1.263132, 6.216233], [2.338338, 4.250032, 5.309695], [3.171311, 8.213825, 14.533209], [4.829074, 6.218399, 15.439747], [4.805097, 9.228356, 16.446156], [3.240223, 7.218823, 17.459469], [1.664673, 5.245033, 18.42249], [4.805097, 8.217828, 0.988775], [3.253524, 6.245458, 1.995184], [3.171311, 9.232358, 2.901722], [5.11815, 7.195641, 4.105708], [3.5426, 5.268216, 13.329222], [3.913888, 8.213825, 12.125236], [2.256126, 6.218399, 11.218698], [5.431202, 9.228356, 10.212289], [3.844977, 7.218823, 9.198976], [2.269427, 5.245033, 8.235955], [5.431202, 8.217828, 7.222642], [3.831676, 6.245458, 6.216233], [3.913888, 9.232358, 5.309695], [4.746861, 3.231498, 14.533209], [6.404624, 1.236072, 15.439747], [6.380647, 4.246029, 16.446156], [4.815773, 2.236497, 17.459469], [3.240223, 0.262707, 18.42249], [6.380647, 3.235501, 0.988775], [4.829074, 1.263132, 1.995184], [4.746861, 4.250032, 2.901722], [6.6937, 2.213315, 4.105708], [5.11815, 0.285889, 13.329222], [5.489438, 3.231498, 12.125236], [3.831676, 1.236072, 11.218698], [7.006752, 4.246029, 10.212289], [5.420527, 2.236497, 9.198976], [3.844977, 0.262707, 8.235955], [7.006752, 3.235501, 7.222642], [5.407226, 1.263132, 6.216233], [5.489438, 4.250032, 5.309695], [6.322411, 8.213825, 14.533209], [7.980174, 6.218399, 15.439747], [7.956197, 9.228356, 16.446156], [6.391323, 7.218823, 17.459469], [4.815773, 5.245033, 18.42249], [7.956197, 8.217828, 0.988775], [6.404624, 6.245458, 1.995184], [6.322411, 9.232358, 2.901722], [8.26925, 7.195641, 4.105708], [6.6937, 5.268216, 13.329222], [7.064988, 8.213825, 12.125236], [5.407226, 6.218399, 11.218698], [8.582302, 9.228356, 10.212289], [6.996077, 7.218823, 9.198976], [5.420527, 5.245033, 8.235955], [8.582302, 8.217828, 7.222642], [6.982776, 6.245458, 6.216233], [7.064988, 9.232358, 5.309695], [7.897961, 3.231498, 14.533209], [0.102424, 1.236072, 15.439747], [0.078447, 4.246029, 16.446156], [7.966873, 2.236497, 17.459469], [6.391323, 0.262707, 18.42249], [0.078447, 3.235501, 0.988775], [7.980174, 1.263132, 1.995184], [7.897961, 4.250032, 2.901722], [0.3915, 2.213315, 4.105708], [8.26925, 0.285889, 13.329222], [8.640538, 3.231498, 12.125236], [6.982776, 1.236072, 11.218698], [0.704552, 4.246029, 10.212289], [8.571627, 2.236497, 9.198976], [6.996077, 0.262707, 8.235955], [0.704552, 3.235501, 7.222642], [8.558326, 1.263132, 6.216233], [8.640538, 4.250032, 5.309695], [0.020211, 8.213825, 14.533209], [1.677974, 6.218399, 15.439747], [1.653997, 9.228356, 16.446156], [0.089123, 7.218823, 17.459469], [7.966873, 5.245033, 18.42249], [1.653997, 8.217828, 0.988775], [0.102424, 6.245458, 1.995184], [0.020211, 9.232358, 2.901722], [1.96705, 7.195641, 4.105708], [0.3915, 5.268216, 13.329222], [0.762788, 8.213825, 12.125236], [8.558326, 6.218399, 11.218698], [2.280102, 9.228356, 10.212289], [0.693877, 7.218823, 9.198976], [8.571627, 5.245033, 8.235955], [2.280102, 8.217828, 7.222642], [0.680576, 6.245458, 6.216233], [0.762788, 9.232358, 5.309695]]}, "relaxed_by_dft_angstrom": {"symbols": ["Mo", "Mo", "Mo", "Mo", "Mo", "Mo", "Mo", "Mo", "Mo", "Mo", "Mo", "Mo", "Mo", "Mo", "Mo", "Mo", "Mo", "Mo", "Mo", "Mo", "Mo", "Mo", "Mo", "Mo", "Mo", "Mo", "Mo", "Mo", "Mo", "Mo", "Mo", "Mo", "Mo", "Mo", "Mo", "Mo", "Mo", "Mo", "Mo", "Mo", "Mo", "Mo", "Mo", "Mo", "Mo", "Mo", "Mo", "Mo", "Mo", "Mo", "Mo", "Mo", "Mo", "Mo", "Mo", "Mo", "Mo", "Mo", "Mo", "Mo", "Mo", "Mo", "Mo", "Mo", "Mo", "Mo", "Mo", "Mo", "Mo", "Mo", "Mo", "Mo", "Mo", "Mo", "Mo", "Mo", "Mo", "Mo", "Mo", "Mo", "Mo", "Mo", "Mo", "Mo", "Mo", "Mo", "Mo", "Mo", "Mo", "Mo", "Mo", "Mo", "Mo", "Mo", "Mo", "Mo", "Mo", "Mo", "Mo", "Mo", "Mo", "Mo", "Mo", "Mo", "Mo", "Mo", "Mo", "Mo"], "cell": [[9.4533, 0.0, 0.0], [0.0, 9.964653, 0.0], [0.0, 0.0, 18.447028]], "positions": [[1.545399, 3.231397, 14.525687], [3.215386, 1.236383, 15.444027], [3.210681, 4.246553, 16.451432], [1.638104, 2.239576, 17.453276], [0.062554, 0.259628, 18.428683], [3.210681, 3.234977, 0.983498], [1.639836, 1.262821, 1.990903], [1.545399, 4.250133, 2.909244], [3.5426, 2.216938, 4.105708], [1.96705, 0.282266, 13.329222], [2.388701, 3.231397, 12.132758], [0.718713, 1.236383, 11.214417], [3.874518, 4.246553, 10.207012], [2.295996, 2.239576, 9.205169], [0.720446, 0.259628, 8.229762], [3.874518, 3.234977, 7.227918], [2.294263, 1.262821, 6.220513], [2.388701, 4.250133, 5.302173], [3.120949, 8.213724, 14.525687], [4.790936, 6.218709, 15.444027], [4.786231, 9.22888, 16.451432], [3.213654, 7.221902, 17.453276], [1.638104, 5.241955, 18.428683], [4.786231, 8.217304, 0.983498], [3.215386, 6.245147, 1.990903], [3.120949, 9.23246, 2.909244], [5.11815, 7.199264, 4.105708], [3.5426, 5.264593, 13.329222], [3.964251, 8.213724, 12.132758], [2.294263, 6.218709, 11.214417], [5.450068, 9.22888, 10.207012], [3.871546, 7.221902, 9.205169], [2.295996, 5.241955, 8.229762], [5.450068, 8.217304, 7.227918], [3.869813, 6.245147, 6.220513], [3.964251, 9.23246, 5.302173], [4.696499, 3.231397, 14.525687], [6.366486, 1.236383, 15.444027], [6.361781, 4.246553, 16.451432], [4.789204, 2.239576, 17.453276], [3.213654, 0.259628, 18.428683], [6.361781, 3.234977, 0.983498], [4.790936, 1.262821, 1.990903], [4.696499, 4.250133, 2.909244], [6.6937, 2.216938, 4.105708], [5.11815, 0.282266, 13.329222], [5.539801, 3.231397, 12.132758], [3.869813, 1.236383, 11.214417], [7.025618, 4.246553, 10.207012], [5.447096, 2.239576, 9.205169], [3.871546, 0.259628, 8.229762], [7.025618, 3.234977, 7.227918], [5.445363, 1.262821, 6.220513], [5.539801, 4.250133, 5.302173], [6.272049, 8.213724, 14.525687], [7.942036, 6.218709, 15.444027], [7.937331, 9.22888, 16.451432], [6.364754, 7.221902, 17.453276], [4.789204, 5.241955, 18.428683], [7.937331, 8.217304, 0.983498], [6.366486, 6.245147, 1.990903], [6.272049, 9.23246, 2.909244], [8.26925, 7.199264, 4.105708], [6.6937, 5.264593, 13.329222], [7.115351, 8.213724, 12.132758], [5.445363, 6.218709, 11.214417], [8.601168, 9.22888, 10.207012], [7.022646, 7.221902, 9.205169], [5.447096, 5.241955, 8.229762], [8.601168, 8.217304, 7.227918], [7.020913, 6.245147, 6.220513], [7.115351, 9.23246, 5.302173], [7.847599, 3.231397, 14.525687], [0.064286, 1.236383, 15.444027], [0.059581, 4.246553, 16.451432], [7.940304, 2.239576, 17.453276], [6.364754, 0.259628, 18.428683], [0.059581, 3.234977, 0.983498], [7.942036, 1.262821, 1.990903], [7.847599, 4.250133, 2.909244], [0.3915, 2.216938, 4.105708], [8.26925, 0.282266, 13.329222], [8.690901, 3.231397, 12.132758], [7.020913, 1.236383, 11.214417], [0.723418, 4.246553, 10.207012], [8.598196, 2.239576, 9.205169], [7.022646, 0.259628, 8.229762], [0.723418, 3.234977, 7.227918], [8.596463, 1.262821, 6.220513], [8.690901, 4.250133, 5.302173], [-0.030151, 8.213724, 14.525687], [1.639836, 6.218709, 15.444027], [1.635131, 9.22888, 16.451432], [0.062554, 7.221902, 17.453276], [7.940304, 5.241955, 18.428683], [1.635131, 8.217304, 0.983498], [0.064286, 6.245147, 1.990903], [-0.030151, 9.23246, 2.909244], [1.96705, 7.199264, 4.105708], [0.3915, 5.264593, 13.329222], [0.813151, 8.213724, 12.132758], [8.596463, 6.218709, 11.214417], [2.298968, 9.22888, 10.207012], [0.720446, 7.221902, 9.205169], [8.598196, 5.241955, 8.229762], [2.298968, 8.217304, 7.227918], [0.718713, 6.245147, 6.220513], [0.813151, 9.23246, 5.302173]]}}, {"cell": "Σ5(310) tilt boundary with one Mg", "site": "in place of one Mo, 0.1 Å from site 1, 14 neighbours at 2.69–3.32 Å and the next at 4.12", "energy_from_the_grain_eV": -0.234, "k_mesh": [4, 3, 2], "energy_eV": -533436.9222240524, "stress_GPa": [[3.0157, -0.0, 0.1423], [-0.0, 1.7219, -0.0], [0.1423, -0.0, 0.0434]], "total_site_moment_bohr_magnetons": 0.0, "start_made_by": "relaxation in the learned potential PET-OMat", "start_angstrom": {"symbols": ["Mo", "Mo", "Mo", "Mo", "Mo", "Mo", "Mo", "Mo", "Mo", "Mo", "Mo", "Mo", "Mo", "Mo", "Mo", "Mo", "Mo", "Mo", "Mo", "Mo", "Mo", "Mo", "Mo", "Mo", "Mo", "Mo", "Mo", "Mo", "Mo", "Mo", "Mo", "Mo", "Mo", "Mo", "Mo", "Mo", "Mo", "Mo", "Mo", "Mo", "Mo", "Mo", "Mo", "Mo", "Mg", "Mo", "Mo", "Mo", "Mo", "Mo", "Mo", "Mo", "Mo", "Mo", "Mo", "Mo", "Mo", "Mo", "Mo", "Mo", "Mo", "Mo", "Mo", "Mo", "Mo", "Mo", "Mo", "Mo", "Mo", "Mo", "Mo", "Mo", "Mo", "Mo", "Mo", "Mo", "Mo", "Mo", "Mo", "Mo", "Mo", "Mo", "Mo", "Mo", "Mo", "Mo", "Mo", "Mo", "Mo", "Mo", "Mo", "Mo", "Mo", "Mo", "Mo", "Mo", "Mo", "Mo", "Mo", "Mo", "Mo", "Mo", "Mo", "Mo", "Mo", "Mo", "Mo", "Mo"], "cell": [[9.4533, 0.0, 0.0], [0.0, 9.964653, 0.0], [0.0, 0.0, 18.447028]], "positions": [[1.551727, 3.234694, 14.530986], [3.221058, 1.238405, 15.450917], [3.21821, 4.251162, 16.455224], [1.648011, 2.242994, 17.459901], [0.073091, 0.262488, 18.430623], [3.226123, 3.238093, 0.986405], [1.645487, 1.269306, 2.003033], [1.56788, 4.251439, 2.910755], [3.550083, 2.246086, 4.117278], [1.968191, 0.286968, 13.334998], [2.384656, 3.234694, 12.139009], [0.715324, 1.238405, 11.219077], [3.869131, 4.252006, 10.216532], [2.288373, 2.242994, 9.210094], [0.715815, 0.26162, 8.229765], [3.860267, 3.242428, 7.244302], [2.290896, 1.269306, 6.219933], [2.368503, 4.251439, 5.312212], [3.125367, 8.218034, 14.533691], [4.796346, 6.222224, 15.447551], [4.793593, 9.231609, 16.45791], [3.222966, 7.224796, 17.459942], [1.650035, 5.245218, 18.43495], [4.798299, 8.209999, 0.989455], [3.230062, 6.242495, 2.001995], [3.123804, 9.231387, 2.917411], [5.118349, 7.205301, 4.108962], [3.542523, 5.26904, 13.334676], [3.959265, 8.217206, 12.13696], [2.289448, 6.221065, 11.221559], [5.445972, 9.231341, 10.215277], [3.862967, 7.226807, 9.210291], [2.286349, 5.245218, 8.235045], [5.442676, 8.208261, 7.239306], [3.858479, 6.251416, 6.224911], [3.969174, 9.242671, 5.309744], [4.698646, 3.23536, 14.529058], [6.372551, 1.240333, 15.441715], [6.36923, 4.248714, 16.456771], [4.799736, 2.245449, 17.446329], [3.220569, 0.26162, 18.44023], [6.376675, 3.235948, 0.984243], [4.774388, 1.254302, 1.960745], [4.71374, 4.253202, 2.921827], [6.694841, 2.113335, 4.111484], [5.117759, 0.283249, 13.334088], [5.537333, 3.236531, 12.144716], [3.864602, 1.238995, 11.222342], [7.020451, 4.248714, 10.213224], [5.440244, 2.247675, 9.233745], [3.863293, 0.262488, 8.239372], [7.013007, 3.235948, 7.238724], [5.417987, 1.249575, 6.317183], [5.489514, 4.289418, 5.34481], [6.27614, 8.216223, 14.530155], [7.949589, 6.223439, 15.445531], [7.943709, 9.231341, 16.454718], [6.374107, 7.222036, 17.455472], [4.799876, 5.244794, 18.430045], [7.947006, 8.208261, 0.983661], [6.378935, 6.243988, 1.996643], [6.279206, 9.226002, 2.901781], [8.271333, 7.205301, 4.114005], [6.694841, 5.269912, 13.334998], [7.113543, 8.216223, 12.13984], [5.440093, 6.223439, 11.224463], [8.596089, 9.231609, 10.212085], [7.015577, 7.222036, 9.214523], [5.437623, 5.244452, 8.246577], [8.591383, 8.209999, 7.233512], [7.010748, 6.243988, 6.226323], [7.110478, 9.226002, 5.321186], [7.85235, 3.236531, 14.525279], [0.07178, 1.238995, 15.447652], [0.06725, 4.252006, 16.453463], [7.94944, 2.247675, 17.43625], [6.370667, 0.260988, 18.420111], [0.076114, 3.242428, 0.978665], [7.971695, 1.249575, 1.905783], [7.900169, 4.289418, 2.878157], [0.3863, 2.246086, 4.105689], [8.271924, 0.283249, 13.335907], [8.691037, 3.23536, 12.140937], [7.017132, 1.240333, 11.228279], [0.718171, 4.251162, 10.214771], [8.589948, 2.245449, 9.223666], [7.019016, 0.260988, 8.249884], [0.710258, 3.238093, 7.236562], [8.615294, 1.254302, 6.262221], [8.675943, 4.253202, 5.30114], [-0.022882, 8.217206, 14.533035], [1.646935, 6.221065, 15.448435], [1.643439, 9.230011, 16.447208], [0.073417, 7.226807, 17.459704], [7.952061, 5.244452, 18.423418], [1.64626, 8.227635, 0.986732], [0.077903, 6.251416, 1.998055], [-0.032791, 9.242671, 2.913223], [1.968191, 7.20278, 4.111484], [0.393859, 5.26904, 13.335319], [0.811017, 8.218034, 12.136304], [8.593336, 6.222224, 11.222443], [2.292942, 9.230011, 10.222787], [0.713418, 7.224796, 9.210053], [8.589808, 5.244794, 8.23995], [2.290121, 8.227635, 7.236235], [0.70632, 6.242495, 6.220971], [0.812579, 9.231387, 5.305556]]}, "relaxed_by_dft_angstrom": {"symbols": ["Mo", "Mo", "Mo", "Mo", "Mo", "Mo", "Mo", "Mo", "Mo", "Mo", "Mo", "Mo", "Mo", "Mo", "Mo", "Mo", "Mo", "Mo", "Mo", "Mo", "Mo", "Mo", "Mo", "Mo", "Mo", "Mo", "Mo", "Mo", "Mo", "Mo", "Mo", "Mo", "Mo", "Mo", "Mo", "Mo", "Mo", "Mo", "Mo", "Mo", "Mo", "Mo", "Mo", "Mo", "Mg", "Mo", "Mo", "Mo", "Mo", "Mo", "Mo", "Mo", "Mo", "Mo", "Mo", "Mo", "Mo", "Mo", "Mo", "Mo", "Mo", "Mo", "Mo", "Mo", "Mo", "Mo", "Mo", "Mo", "Mo", "Mo", "Mo", "Mo", "Mo", "Mo", "Mo", "Mo", "Mo", "Mo", "Mo", "Mo", "Mo", "Mo", "Mo", "Mo", "Mo", "Mo", "Mo", "Mo", "Mo", "Mo", "Mo", "Mo", "Mo", "Mo", "Mo", "Mo", "Mo", "Mo", "Mo", "Mo", "Mo", "Mo", "Mo", "Mo", "Mo", "Mo", "Mo", "Mo"], "cell": [[9.4533, 0.0, 0.0], [0.0, 9.964653, 0.0], [0.0, 0.0, 18.447028]], "positions": [[1.548397, 3.232962, 14.527111], [3.222905, 1.234244, 15.45352], [3.213392, 4.248176, 16.454552], [1.643578, 2.239907, 17.457297], [0.070681, 0.262145, 18.428479], [3.217312, 3.23744, 0.986453], [1.65186, 1.272506, 2.009658], [1.554171, 4.253679, 2.912516], [3.549231, 2.245535, 4.118938], [1.968191, 0.288198, 13.334997], [2.387985, 3.232962, 12.142884], [0.713478, 1.234244, 11.216475], [3.872554, 4.24951, 10.216921], [2.292804, 2.239907, 9.212697], [0.718967, 0.259022, 8.23044], [3.868805, 3.233997, 7.239579], [2.284523, 1.272506, 6.213309], [2.382211, 4.253679, 5.310451], [3.117395, 8.216809, 14.531371], [4.796984, 6.219825, 15.448095], [4.789201, 9.228783, 16.456764], [3.218006, 7.223584, 17.459712], [1.643889, 5.241318, 18.434617], [4.793487, 8.207981, 0.990972], [3.228672, 6.239992, 1.997634], [3.126806, 9.231476, 2.918335], [5.107938, 7.212606, 4.102805], [3.544118, 5.267983, 13.335995], [3.967454, 8.217552, 12.141196], [2.290444, 6.217637, 11.222971], [5.451537, 9.230688, 10.218025], [3.869494, 7.224673, 9.212109], [2.292493, 5.241318, 8.235378], [5.447524, 8.210828, 7.237038], [3.863461, 6.250545, 6.233781], [3.965441, 9.249144, 5.310501], [4.695658, 3.235773, 14.52636], [6.373273, 1.239648, 15.442697], [6.36538, 4.247319, 16.458185], [4.797085, 2.243668, 17.448418], [3.217416, 0.259022, 18.439555], [6.369989, 3.234939, 0.999335], [4.785073, 1.264117, 1.961984], [4.707944, 4.254319, 2.923185], [6.694841, 2.12906, 4.111483], [5.11743, 0.28697, 13.334276], [5.540697, 3.237962, 12.145646], [3.862604, 1.237793, 11.219303], [7.024303, 4.247319, 10.21181], [5.445812, 2.246629, 9.230785], [3.865702, 0.262145, 8.241516], [7.019693, 3.234939, 7.223632], [5.41803, 1.244691, 6.306511], [5.487974, 4.297326, 5.341875], [6.270135, 8.217496, 14.528555], [7.949589, 6.222748, 15.446447], [7.938146, 9.230688, 16.45197], [6.368644, 7.220489, 17.455974], [4.794421, 5.243675, 18.429596], [7.942159, 8.210828, 0.985929], [6.377482, 6.249182, 2.003809], [6.273354, 9.236346, 2.907848], [8.281745, 7.212606, 4.120161], [6.694841, 5.267993, 13.334997], [7.119548, 8.217496, 12.14144], [5.440094, 6.222748, 11.223548], [8.600482, 9.228783, 10.213231], [7.021039, 7.220489, 9.214021], [5.442487, 5.24466, 8.24666], [8.596196, 8.207981, 7.231994], [7.012201, 6.249182, 6.219158], [7.116329, 9.236346, 5.315119], [7.848986, 3.237962, 14.524349], [0.073779, 1.237793, 15.450692], [0.063828, 4.24951, 16.453074], [7.94387, 2.246629, 17.43921], [6.371107, 0.257727, 18.419814], [0.067578, 3.233997, 0.983388], [7.971652, 1.244691, 1.916456], [7.901709, 4.297326, 2.881092], [0.387152, 2.245535, 4.104029], [8.272253, 0.28697, 13.335719], [8.694025, 3.235773, 12.143635], [7.01641, 1.239648, 11.227298], [0.72299, 4.248176, 10.215443], [8.592597, 2.243668, 9.221576], [7.018575, 0.257727, 8.250181], [0.719071, 3.23744, 7.236514], [8.604609, 1.264117, 6.260983], [8.681738, 4.254319, 5.299782], [-0.031072, 8.217552, 14.528798], [1.645939, 6.217637, 15.447024], [1.637748, 9.229243, 16.447589], [0.066889, 7.224673, 17.457886], [7.947196, 5.24466, 18.423335], [1.639437, 8.226277, 0.990233], [0.072922, 6.250545, 1.989186], [-0.029058, 9.249144, 2.912465], [1.968191, 7.204486, 4.111483], [0.392264, 5.267983, 13.333999], [0.818987, 8.216809, 12.138624], [8.592699, 6.219825, 11.2219], [2.298634, 9.229243, 10.222406], [0.718377, 7.223584, 9.210283], [8.595261, 5.243675, 8.240398], [2.296946, 8.226277, 7.232734], [0.707711, 6.239992, 6.225333], [0.809576, 9.231476, 5.304632]]}}, {"cell": "Σ5(310) tilt boundary with one Mg", "site": "in place of one Mo, 0.0 Å from site 2, with like sites only 2.54 Å apart, 13 neighbours at 2.60–3.30 Å and the next at 3.91", "energy_from_the_grain_eV": -0.159, "k_mesh": [4, 3, 2], "energy_eV": -533436.8488184719, "stress_GPa": [[3.256, -0.0716, -0.05], [-0.0716, 1.8151, 0.0596], [-0.05, 0.0596, 0.1263]], "total_site_moment_bohr_magnetons": 0.0, "start_made_by": "relaxation in the learned potential PET-OMat", "start_angstrom": {"symbols": ["Mo", "Mo", "Mo", "Mo", "Mo", "Mo", "Mo", "Mo", "Mo", "Mo", "Mo", "Mo", "Mo", "Mo", "Mo", "Mo", "Mo", "Mo", "Mo", "Mo", "Mo", "Mo", "Mo", "Mo", "Mo", "Mo", "Mo", "Mo", "Mo", "Mo", "Mo", "Mo", "Mo", "Mo", "Mo", "Mo", "Mo", "Mo", "Mo", "Mo", "Mo", "Mo", "Mo", "Mo", "Mo", "Mo", "Mo", "Mo", "Mo", "Mo", "Mo", "Mo", "Mo", "Mo", "Mo", "Mo", "Mo", "Mo", "Mo", "Mo", "Mo", "Mg", "Mo", "Mo", "Mo", "Mo", "Mo", "Mo", "Mo", "Mo", "Mo", "Mo", "Mo", "Mo", "Mo", "Mo", "Mo", "Mo", "Mo", "Mo", "Mo", "Mo", "Mo", "Mo", "Mo", "Mo", "Mo", "Mo", "Mo", "Mo", "Mo", "Mo", "Mo", "Mo", "Mo", "Mo", "Mo", "Mo", "Mo", "Mo", "Mo", "Mo", "Mo", "Mo", "Mo", "Mo", "Mo", "Mo"], "cell": [[9.4533, 0.0, 0.0], [0.0, 9.964653, 0.0], [0.0, 0.0, 18.447028]], "positions": [[1.544502, 3.233653, 14.529675], [3.215249, 1.245167, 15.44469], [3.209417, 4.255891, 16.458121], [1.636799, 2.248469, 17.457605], [0.060786, 0.272944, 18.428996], [3.208268, 3.239672, 0.987562], [1.635388, 1.269847, 1.996754], [1.542822, 4.260619, 2.913945], [3.55161, 2.212131, 4.107628], [1.967906, 0.285674, 13.3348], [2.390642, 3.232835, 12.139229], [0.721188, 1.235547, 11.219678], [3.876734, 4.245297, 10.214529], [2.299818, 2.236104, 9.211237], [0.726182, 0.25601, 8.235203], [3.876675, 3.22793, 7.235739], [2.299973, 1.256362, 6.223353], [2.390205, 4.240626, 5.307917], [3.123512, 8.221237, 14.535101], [4.791802, 6.225112, 15.449671], [4.78516, 9.240167, 16.447807], [3.207559, 7.228378, 17.455965], [1.632117, 5.262366, 18.429149], [4.767039, 8.210181, 0.948561], [3.216004, 6.248725, 1.992648], [3.123468, 9.237467, 2.9024], [5.100228, 7.104241, 4.161351], [3.54194, 5.270087, 13.338833], [3.967907, 8.215554, 12.143075], [2.29466, 6.219859, 11.216993], [5.453634, 9.228544, 10.21756], [3.87597, 7.220036, 9.214632], [2.298657, 5.236758, 8.238063], [5.453275, 8.215186, 7.242179], [3.871913, 6.237174, 6.232882], [3.974857, 9.208969, 5.301418], [4.695168, 3.239566, 14.525662], [6.365207, 1.23935, 15.463687], [6.360785, 4.25343, 16.454285], [4.787674, 2.250401, 17.443675], [3.21086, 0.270284, 18.425133], [6.360136, 3.25382, 0.985216], [4.763392, 1.317718, 1.954215], [4.690657, 4.269078, 2.918544], [6.700442, 2.243254, 4.099085], [5.120139, 0.289596, 13.33338], [5.540965, 3.234127, 12.137185], [3.870581, 1.236851, 11.219839], [7.030021, 4.245039, 10.214259], [5.450919, 2.236067, 9.212516], [3.877982, 0.255532, 8.235902], [7.030608, 3.223669, 7.239576], [5.451506, 1.256069, 6.223986], [5.537405, 4.235123, 5.31177], [6.271929, 8.222044, 14.528739], [7.939657, 6.225257, 15.45088], [7.934922, 9.242556, 16.446484], [6.363408, 7.230567, 17.452105], [4.787787, 5.241733, 18.432288], [7.965589, 8.215403, 0.94599], [6.367643, 6.277535, 1.997403], [6.265222, 9.263657, 2.93312], [8.270404, 7.205799, 4.12287], [6.69584, 5.267743, 13.333924], [7.119617, 8.213328, 12.139837], [5.445359, 6.219599, 11.222258], [8.606725, 9.225127, 10.212708], [7.026809, 7.217915, 9.215545], [5.45203, 5.236849, 8.23831], [8.598127, 8.217472, 7.230637], [7.019892, 6.223166, 6.229568], [7.134992, 9.217003, 5.398553], [7.846078, 3.237058, 14.526701], [0.061937, 1.244082, 15.445673], [0.058109, 4.256706, 16.458034], [7.940306, 2.250955, 17.450449], [6.362054, 0.255827, 18.466497], [0.062148, 3.246205, 0.989194], [7.963853, 1.309111, 1.979184], [7.840835, 4.267182, 2.916817], [0.401232, 2.21712, 4.114474], [8.272318, 0.283012, 13.332945], [8.69313, 3.229445, 12.138256], [7.022691, 1.238357, 11.22703], [0.726937, 4.243462, 10.211887], [8.602371, 2.236782, 9.212022], [7.027841, 0.259071, 8.253833], [0.727002, 3.229113, 7.231863], [8.598491, 1.255985, 6.226939], [8.690748, 4.246781, 5.30893], [-0.029071, 8.218494, 14.536801], [1.640139, 6.223146, 15.431594], [1.634278, 9.237554, 16.459732], [0.061398, 7.23226, 17.463391], [7.932181, 5.243271, 18.434346], [1.640206, 8.230402, 0.994015], [0.063751, 6.253991, 1.99515], [-0.033451, 9.241867, 2.899723], [1.963938, 7.196021, 4.110781], [0.393456, 5.265831, 13.336644], [0.817803, 8.213124, 12.143145], [8.598143, 6.218196, 11.221816], [2.302455, 9.226623, 10.215394], [0.726909, 7.216741, 9.21831], [8.602378, 5.241943, 8.236437], [2.299245, 8.215711, 7.231674], [0.722899, 6.24078, 6.226748], [0.824759, 9.230064, 5.301615]]}, "relaxed_by_dft_angstrom": {"symbols": ["Mo", "Mo", "Mo", "Mo", "Mo", "Mo", "Mo", "Mo", "Mo", "Mo", "Mo", "Mo", "Mo", "Mo", "Mo", "Mo", "Mo", "Mo", "Mo", "Mo", "Mo", "Mo", "Mo", "Mo", "Mo", "Mo", "Mo", "Mo", "Mo", "Mo", "Mo", "Mo", "Mo", "Mo", "Mo", "Mo", "Mo", "Mo", "Mo", "Mo", "Mo", "Mo", "Mo", "Mo", "Mo", "Mo", "Mo", "Mo", "Mo", "Mo", "Mo", "Mo", "Mo", "Mo", "Mo", "Mo", "Mo", "Mo", "Mo", "Mo", "Mo", "Mg", "Mo", "Mo", "Mo", "Mo", "Mo", "Mo", "Mo", "Mo", "Mo", "Mo", "Mo", "Mo", "Mo", "Mo", "Mo", "Mo", "Mo", "Mo", "Mo", "Mo", "Mo", "Mo", "Mo", "Mo", "Mo", "Mo", "Mo", "Mo", "Mo", "Mo", "Mo", "Mo", "Mo", "Mo", "Mo", "Mo", "Mo", "Mo", "Mo", "Mo", "Mo", "Mo", "Mo", "Mo", "Mo", "Mo"], "cell": [[9.4533, 0.0, 0.0], [0.0, 9.964653, 0.0], [0.0, 0.0, 18.447028]], "positions": [[1.541597, 3.233919, 14.529523], [3.214403, 1.246705, 15.448248], [3.204207, 4.256007, 16.456283], [1.63136, 2.247352, 17.460188], [0.059444, 0.270692, 18.427645], [3.203427, 3.240068, 0.986244], [1.635417, 1.262779, 2.001693], [1.541177, 4.257933, 2.913097], [3.554841, 2.215461, 4.108469], [1.966577, 0.288279, 13.33267], [2.390161, 3.235973, 12.140631], [0.719275, 1.235214, 11.219659], [3.879408, 4.244123, 10.214877], [2.303885, 2.235089, 9.211921], [0.73059, 0.256368, 8.235975], [3.884592, 3.226883, 7.231383], [2.301824, 1.261969, 6.224896], [2.398905, 4.248602, 5.301964], [3.124219, 8.224657, 14.537936], [4.792384, 6.225947, 15.45043], [4.778698, 9.243657, 16.442771], [3.203191, 7.230005, 17.45537], [1.626864, 5.262733, 18.428752], [4.759356, 8.212946, 0.952271], [3.213366, 6.248358, 1.987571], [3.1303, 9.23665, 2.905465], [5.102772, 7.113935, 4.173278], [3.537889, 5.272965, 13.340443], [3.977254, 8.211305, 12.148439], [2.294841, 6.216147, 11.214199], [5.457571, 9.228011, 10.219396], [3.881419, 7.221589, 9.214622], [2.300555, 5.237786, 8.24129], [5.461296, 8.217722, 7.238191], [3.872645, 6.233867, 6.237308], [3.976362, 9.207944, 5.301238], [4.691003, 3.241612, 14.521726], [6.365348, 1.241605, 15.460125], [6.35531, 4.252288, 16.449971], [4.782032, 2.249342, 17.442126], [3.200888, 0.268871, 18.42643], [6.352964, 3.254692, 0.985986], [4.761543, 1.313344, 1.959463], [4.695662, 4.272043, 2.91737], [6.705698, 2.220898, 4.099825], [5.117467, 0.292642, 13.332869], [5.54041, 3.236263, 12.136207], [3.870061, 1.234256, 11.220207], [7.032813, 4.243163, 10.212656], [5.456073, 2.235073, 9.211462], [3.880967, 0.257061, 8.236398], [7.036902, 3.227769, 7.235345], [5.449701, 1.257087, 6.225682], [5.545682, 4.235344, 5.306856], [6.268851, 8.222187, 14.526003], [7.939687, 6.226032, 15.451964], [7.927255, 9.24403, 16.443388], [6.356546, 7.225493, 17.450211], [4.782983, 5.240759, 18.430009], [7.951279, 8.21501, 0.948077], [6.367495, 6.281408, 1.996345], [6.278379, 9.26471, 2.938586], [8.267081, 7.197581, 4.12805], [6.69379, 5.265217, 13.334331], [7.126938, 8.213241, 12.14504], [5.445533, 6.21813, 11.219976], [8.610735, 9.222916, 10.215678], [7.030218, 7.218274, 9.217272], [5.45309, 5.237984, 8.239057], [8.604184, 8.220722, 7.230298], [7.018516, 6.227378, 6.236807], [7.14788, 9.229515, 5.391686], [7.841483, 3.237162, 14.522725], [0.064395, 1.245044, 15.447414], [0.052199, 4.253724, 16.458172], [7.934896, 2.250667, 17.44778], [6.353475, 0.254374, 18.46446], [0.057685, 3.241772, 0.991338], [7.959907, 1.295143, 1.970328], [7.832702, 4.2615, 2.917676], [0.397589, 2.231338, 4.117569], [8.271982, 0.287039, 13.332506], [8.694013, 3.227607, 12.137298], [7.022183, 1.236188, 11.226974], [0.729434, 4.242898, 10.21127], [8.605655, 2.234973, 9.211886], [7.033689, 0.260108, 8.254242], [0.731772, 3.230861, 7.227416], [8.601909, 1.258658, 6.22065], [8.692833, 4.253879, 5.303782], [-0.033796, 8.220115, 14.537681], [1.641, 6.227592, 15.428905], [1.628408, 9.236108, 16.458672], [0.056511, 7.230603, 17.460473], [7.928402, 5.243494, 18.436058], [1.632679, 8.229691, 0.995464], [0.062039, 6.248675, 1.997861], [-0.051614, 9.234523, 2.907704], [1.975415, 7.19463, 4.112063], [0.388684, 5.260618, 13.335513], [0.825639, 8.210504, 12.149397], [8.598539, 6.214623, 11.22046], [2.307066, 9.224569, 10.220933], [0.731322, 7.216798, 9.22001], [8.602989, 5.241857, 8.235722], [2.301762, 8.216681, 7.231216], [0.725448, 6.245415, 6.229043], [0.842433, 9.23581, 5.293648]]}}, {"cell": "Σ5(310) tilt boundary with one Mg", "site": "in place of one Mo, 0.0 Å from site 3, 13 neighbours at 2.72–3.17 Å and the next at 3.96", "energy_from_the_grain_eV": 0.044, "k_mesh": [4, 3, 2], "energy_eV": -533436.6452453653, "stress_GPa": [[3.1125, 0.0034, -0.0127], [0.0034, 1.7551, -0.0438], [-0.0127, -0.0438, 0.1412]], "total_site_moment_bohr_magnetons": 0.0, "start_made_by": "relaxation in the learned potential PET-OMat", "start_angstrom": {"symbols": ["Mo", "Mo", "Mo", "Mo", "Mo", "Mo", "Mo", "Mo", "Mo", "Mo", "Mo", "Mo", "Mo", "Mo", "Mo", "Mo", "Mo", "Mo", "Mo", "Mo", "Mo", "Mo", "Mo", "Mo", "Mo", "Mo", "Mo", "Mo", "Mo", "Mo", "Mo", "Mo", "Mo", "Mo", "Mo", "Mo", "Mo", "Mo", "Mo", "Mo", "Mo", "Mo", "Mg", "Mo", "Mo", "Mo", "Mo", "Mo", "Mo", "Mo", "Mo", "Mo", "Mo", "Mo", "Mo", "Mo", "Mo", "Mo", "Mo", "Mo", "Mo", "Mo", "Mo", "Mo", "Mo", "Mo", "Mo", "Mo", "Mo", "Mo", "Mo", "Mo", "Mo", "Mo", "Mo", "Mo", "Mo", "Mo", "Mo", "Mo", "Mo", "Mo", "Mo", "Mo", "Mo", "Mo", "Mo", "Mo", "Mo", "Mo", "Mo", "Mo", "Mo", "Mo", "Mo", "Mo", "Mo", "Mo", "Mo", "Mo", "Mo", "Mo", "Mo", "Mo", "Mo", "Mo", "Mo", "Mo"], "cell": [[9.4533, 0.0, 0.0], [0.0, 9.964653, 0.0], [0.0, 0.0, 18.447028]], "positions": [[1.546594, 3.234972, 14.528896], [3.217554, 1.241818, 15.441053], [3.211756, 4.25143, 16.444822], [1.638975, 2.241879, 17.454178], [0.059912, 0.264686, 18.437219], [3.189938, 3.270598, 0.961708], [1.659247, 1.261272, 1.992951], [1.542345, 4.251749, 2.912263], [3.503171, 2.243872, 4.197113], [1.967976, 0.283394, 13.339105], [2.389784, 3.233704, 12.139144], [0.718884, 1.240566, 11.221743], [3.876131, 4.251203, 10.216627], [2.297343, 2.243015, 9.213911], [0.719763, 0.261826, 8.238153], [3.877819, 3.241072, 7.243412], [2.294102, 1.269762, 6.23279], [2.391148, 4.243217, 5.307861], [3.123058, 8.216429, 14.53093], [4.791147, 6.221297, 15.44573], [4.786516, 9.23183, 16.45282], [3.219061, 7.217217, 17.457078], [1.636964, 5.24279, 18.432252], [4.786101, 8.244034, 1.001213], [3.222338, 6.24004, 1.998652], [3.068651, 9.188959, 2.936201], [5.116432, 7.189125, 4.104696], [3.544236, 5.26756, 13.332932], [3.963415, 8.217773, 12.137493], [2.294774, 6.222565, 11.221151], [5.451002, 9.233748, 10.211988], [3.872538, 7.226721, 9.212696], [2.298274, 5.245776, 8.238225], [5.452532, 8.222513, 7.232695], [3.870357, 6.248248, 6.233864], [3.96691, 9.229117, 5.304437], [4.700723, 3.230183, 14.538253], [6.367267, 1.241363, 15.440625], [6.362083, 4.251661, 16.440907], [4.791518, 2.234662, 17.482393], [3.190256, 0.244682, 18.406553], [6.395842, 3.278819, 0.95058], [4.805142, 1.286727, 2.01304], [4.697355, 4.226011, 2.895623], [6.7462, 2.262761, 4.155861], [5.118973, 0.284691, 13.334015], [5.540616, 3.235215, 12.137764], [3.870329, 1.240742, 11.220096], [7.025913, 4.25118, 10.214542], [5.449007, 2.24338, 9.20875], [3.872969, 0.262728, 8.234828], [7.025174, 3.244181, 7.234629], [5.446656, 1.27018, 6.217596], [5.542407, 4.262471, 5.305334], [6.272987, 8.215772, 14.529892], [7.941932, 6.22157, 15.451981], [7.941929, 9.229033, 16.45707], [6.364027, 7.217337, 17.456443], [4.787747, 5.257587, 18.429315], [7.939454, 8.209312, 0.986367], [6.365356, 6.244152, 1.995763], [6.302947, 9.170635, 2.943132], [8.273602, 7.195939, 4.106816], [6.695045, 5.268603, 13.332563], [7.114501, 8.218601, 12.137049], [5.444992, 6.224748, 11.220708], [8.601127, 9.234063, 10.21096], [7.023241, 7.227019, 9.211525], [5.448807, 5.245734, 8.238073], [8.603309, 8.220881, 7.232376], [7.021826, 6.250361, 6.228303], [7.12134, 9.236212, 5.302824], [7.849304, 3.235628, 14.528175], [0.06559, 1.237157, 15.451224], [0.061227, 4.246863, 16.457893], [7.944518, 2.239694, 17.453727], [6.389939, 0.240129, 18.399352], [0.064882, 3.23075, 0.9906], [7.916164, 1.256276, 2.0017], [7.850928, 4.249966, 2.908195], [0.398108, 2.211076, 4.108755], [8.268987, 0.285, 13.337978], [8.691872, 3.235071, 12.137107], [7.020685, 1.241576, 11.220477], [0.724092, 4.25079, 10.215145], [8.597829, 2.24396, 9.213526], [7.022308, 0.266365, 8.233899], [0.721426, 3.239651, 7.240397], [8.601418, 1.268793, 6.230959], [8.701703, 4.256106, 5.304204], [-0.032367, 8.212105, 14.51643], [1.639917, 6.223066, 15.450616], [1.635747, 9.231155, 16.460323], [0.065311, 7.233691, 17.452577], [7.938386, 5.237237, 18.43144], [1.636645, 8.214348, 0.988517], [0.065642, 6.245033, 1.993872], [-0.028082, 9.239788, 2.907549], [1.962569, 7.180293, 4.1171], [0.392627, 5.267421, 13.334425], [0.812775, 8.216778, 12.137123], [8.595965, 6.224188, 11.2213], [2.300589, 9.233263, 10.211924], [0.721234, 7.227146, 9.214059], [8.599254, 5.246773, 8.236255], [2.298704, 8.221687, 7.232807], [0.715501, 6.251387, 6.23976], [0.813032, 9.233621, 5.302182]]}, "relaxed_by_dft_angstrom": {"symbols": ["Mo", "Mo", "Mo", "Mo", "Mo", "Mo", "Mo", "Mo", "Mo", "Mo", "Mo", "Mo", "Mo", "Mo", "Mo", "Mo", "Mo", "Mo", "Mo", "Mo", "Mo", "Mo", "Mo", "Mo", "Mo", "Mo", "Mo", "Mo", "Mo", "Mo", "Mo", "Mo", "Mo", "Mo", "Mo", "Mo", "Mo", "Mo", "Mo", "Mo", "Mo", "Mo", "Mg", "Mo", "Mo", "Mo", "Mo", "Mo", "Mo", "Mo", "Mo", "Mo", "Mo", "Mo", "Mo", "Mo", "Mo", "Mo", "Mo", "Mo", "Mo", "Mo", "Mo", "Mo", "Mo", "Mo", "Mo", "Mo", "Mo", "Mo", "Mo", "Mo", "Mo", "Mo", "Mo", "Mo", "Mo", "Mo", "Mo", "Mo", "Mo", "Mo", "Mo", "Mo", "Mo", "Mo", "Mo", "Mo", "Mo", "Mo", "Mo", "Mo", "Mo", "Mo", "Mo", "Mo", "Mo", "Mo", "Mo", "Mo", "Mo", "Mo", "Mo", "Mo", "Mo", "Mo", "Mo", "Mo"], "cell": [[9.4533, 0.0, 0.0], [0.0, 9.964653, 0.0], [0.0, 0.0, 18.447028]], "positions": [[1.546014, 3.237858, 14.529262], [3.219828, 1.240968, 15.435685], [3.211486, 4.248644, 16.440725], [1.635239, 2.242207, 17.448907], [0.063313, 0.2685, 18.439703], [3.183342, 3.273014, 0.959764], [1.674344, 1.266019, 1.990763], [1.538318, 4.24554, 2.917691], [3.502611, 2.23236, 4.200012], [1.963721, 0.279075, 13.339041], [2.389633, 3.232697, 12.140789], [0.71616, 1.239316, 11.222681], [3.875922, 4.249744, 10.217663], [2.29848, 2.242788, 9.21281], [0.720593, 0.263807, 8.239517], [3.880272, 3.241153, 7.240985], [2.28474, 1.267915, 6.231174], [2.395668, 4.243726, 5.30778], [3.122579, 8.211658, 14.530142], [4.792751, 6.21977, 15.447472], [4.785765, 9.228017, 16.44947], [3.221933, 7.21709, 17.459132], [1.635316, 5.24196, 18.42997], [4.781998, 8.247392, 1.001166], [3.225796, 6.237865, 2.00447], [3.08477, 9.201442, 2.938496], [5.120783, 7.183979, 4.109303], [3.543695, 5.266097, 13.329874], [3.962244, 8.220382, 12.139439], [2.291989, 6.221354, 11.220475], [5.450862, 9.233442, 10.21138], [3.871901, 7.226196, 9.211627], [2.2972, 5.244475, 8.236722], [5.453702, 8.22267, 7.234142], [3.868727, 6.253755, 6.23251], [3.96705, 9.22235, 5.300294], [4.698558, 3.229422, 14.536968], [6.370658, 1.242338, 15.435196], [6.360106, 4.251613, 16.436913], [4.793275, 2.231899, 17.479157], [3.188625, 0.246129, 18.402988], [6.388498, 3.279563, 0.953103], [4.81251, 1.285857, 2.009127], [4.710917, 4.216079, 2.896591], [6.740847, 2.256507, 4.161404], [5.116379, 0.280414, 13.334609], [5.540914, 3.234634, 12.13899], [3.868287, 1.238497, 11.219492], [7.025821, 4.250739, 10.217132], [5.449006, 2.244741, 9.207756], [3.873774, 0.265006, 8.23149], [7.026679, 3.246102, 7.235732], [5.438747, 1.267991, 6.211265], [5.538692, 4.270014, 5.306623], [6.269968, 8.214614, 14.529213], [7.942289, 6.22177, 15.455324], [7.940143, 9.227915, 16.4564], [6.366166, 7.214162, 17.456663], [4.789131, 5.256996, 18.431412], [7.943201, 8.205301, 0.988869], [6.366432, 6.246881, 1.992539], [6.313225, 9.173892, 2.944817], [8.264257, 7.202838, 4.104457], [6.694547, 5.270013, 13.330808], [7.115783, 8.223014, 12.141011], [5.442078, 6.225509, 11.22205], [8.599384, 9.234541, 10.212973], [7.023473, 7.227979, 9.213613], [5.449714, 5.248385, 8.239016], [8.60348, 8.21963, 7.235026], [7.020497, 6.252648, 6.230644], [7.124031, 9.243781, 5.306086], [7.846508, 3.238047, 14.528874], [0.069971, 1.236206, 15.453967], [0.058051, 4.248163, 16.455961], [7.945853, 2.238437, 17.449526], [6.396242, 0.241415, 18.397971], [0.064334, 3.23182, 0.98998], [7.915563, 1.257227, 2.003073], [7.847826, 4.252993, 2.913996], [0.391999, 2.209055, 4.110129], [8.264401, 0.289304, 13.34158], [8.692012, 3.235835, 12.138965], [7.018074, 1.240962, 11.219055], [0.723828, 4.251467, 10.217844], [8.598809, 2.245582, 9.215673], [7.0221, 0.267716, 8.233325], [0.723387, 3.244097, 7.241278], [8.596828, 1.27256, 6.23812], [8.709137, 4.252536, 5.302476], [-0.032484, 8.208985, 14.510799], [1.641458, 6.221713, 15.452845], [1.632502, 9.231687, 16.455539], [0.069465, 7.236344, 17.452844], [7.938255, 5.233807, 18.429315], [1.638169, 8.210695, 0.993872], [0.068246, 6.241943, 1.99158], [-0.022008, 9.23625, 2.908863], [1.95892, 7.187685, 4.112094], [0.392245, 5.269915, 13.331297], [0.811884, 8.216278, 12.139068], [8.592169, 6.224402, 11.221557], [2.300092, 9.233074, 10.210125], [0.718944, 7.227115, 9.214025], [8.598166, 5.247969, 8.237185], [2.29765, 8.22198, 7.233064], [0.716862, 6.251343, 6.235804], [0.809485, 9.23156, 5.303965]]}}, {"cell": "clean Σ5(210) tilt boundary", "k_mesh": [4, 5, 2], "energy_eV": -417259.3642981963, "stress_GPa": [[2.1112, -0.0, -0.0], [-0.0, 2.8849, 0.6803], [-0.0, 0.6803, 0.0646]], "total_site_moment_bohr_magnetons": 0.0, "start_made_by": "relaxation in the learned potential PET-OMat", "start_angstrom": {"symbols": ["Mo", "Mo", "Mo", "Mo", "Mo", "Mo", "Mo", "Mo", "Mo", "Mo", "Mo", "Mo", "Mo", "Mo", "Mo", "Mo", "Mo", "Mo", "Mo", "Mo", "Mo", "Mo", "Mo", "Mo", "Mo", "Mo", "Mo", "Mo", "Mo", "Mo", "Mo", "Mo", "Mo", "Mo", "Mo", "Mo", "Mo", "Mo", "Mo", "Mo", "Mo", "Mo", "Mo", "Mo", "Mo", "Mo", "Mo", "Mo", "Mo", "Mo", "Mo", "Mo", "Mo", "Mo", "Mo", "Mo", "Mo", "Mo", "Mo", "Mo", "Mo", "Mo", "Mo", "Mo", "Mo", "Mo", "Mo", "Mo", "Mo", "Mo", "Mo", "Mo", "Mo", "Mo", "Mo", "Mo", "Mo", "Mo", "Mo", "Mo", "Mo", "Mo", "Mo", "Mo"], "cell": [[9.4533, 0.0, 0.0], [0.0, 7.046074, -0.0], [0.0, -3.053299, 20.233088]], "positions": [[2.997783, 3.640136, 15.778866], [1.420515, 1.489416, 16.31053], [2.972782, -0.55738, 17.06934], [1.408091, 4.330616, 17.81642], [2.986838, 2.212335, 18.487894], [1.411616, 0.116367, 19.184777], [2.984653, -1.9943, 19.892651], [1.409103, 5.977842, 0.371061], [2.987166, 3.867176, 1.078935], [1.411288, 1.771207, 1.775817], [2.983641, -0.347074, 2.447291], [1.397232, 4.540922, 3.194372], [2.996065, 2.494126, 3.953182], [1.422233, 0.343406, 4.484846], [1.345103, -1.209489, 15.034734], [1.476311, 3.193314, 13.77445], [9.368434, 0.974636, 13.608447], [1.586668, -1.137845, 12.573951], [9.403434, 3.758377, 11.776877], [1.529087, 1.619054, 11.233586], [9.423526, -0.430827, 10.546249], [1.545776, 4.414369, 9.717463], [9.406837, 2.364488, 9.030125], [1.525684, 0.225165, 8.486834], [0.011118, 5.121387, 7.689761], [1.490684, 3.008906, 6.655264], [9.354061, 0.790228, 6.489261], [2.920653, 5.193031, 5.228978], [6.148883, 3.640136, 15.778866], [4.571615, 1.489416, 16.31053], [6.123882, -0.55738, 17.06934], [4.559191, 4.330616, 17.81642], [6.137938, 2.212335, 18.487894], [4.562716, 0.116367, 19.184777], [6.135753, -1.9943, 19.892651], [4.560203, 5.977842, 0.371061], [6.138266, 3.867176, 1.078935], [4.562388, 1.771207, 1.775817], [6.134741, -0.347074, 2.447291], [4.548332, 4.540922, 3.194372], [6.147165, 2.494126, 3.953182], [4.573333, 0.343406, 4.484846], [4.496203, -1.209489, 15.034734], [4.627411, 3.193314, 13.77445], [3.066234, 0.974636, 13.608447], [4.737768, -1.137845, 12.573951], [3.101234, 3.758377, 11.776877], [4.680187, 1.619054, 11.233586], [3.121326, -0.430827, 10.546249], [4.696876, 4.414369, 9.717463], [3.104637, 2.364488, 9.030125], [4.676784, 0.225165, 8.486834], [3.162218, 5.121387, 7.689761], [4.641784, 3.008906, 6.655264], [3.051861, 0.790228, 6.489261], [6.071753, 5.193031, 5.228978], [9.299983, 3.640136, 15.778866], [7.722715, 1.489416, 16.31053], [9.274982, -0.55738, 17.06934], [7.710291, 4.330616, 17.81642], [9.289038, 2.212335, 18.487894], [7.713816, 0.116367, 19.184777], [9.286853, -1.9943, 19.892651], [7.711303, 5.977842, 0.371061], [9.289366, 3.867176, 1.078935], [7.713488, 1.771207, 1.775817], [9.285841, -0.347074, 2.447291], [7.699432, 4.540922, 3.194372], [9.298265, 2.494126, 3.953182], [7.724433, 0.343406, 4.484846], [7.647303, -1.209489, 15.034734], [7.778511, 3.193314, 13.77445], [6.217334, 0.974636, 13.608447], [7.888868, -1.137845, 12.573951], [6.252334, 3.758377, 11.776877], [7.831287, 1.619054, 11.233586], [6.272426, -0.430827, 10.546249], [7.847976, 4.414369, 9.717463], [6.255737, 2.364488, 9.030125], [7.827884, 0.225165, 8.486834], [6.313318, 5.121387, 7.689761], [7.792884, 3.008906, 6.655264], [6.202961, 0.790228, 6.489261], [9.222853, 5.193031, 5.228978]]}, "relaxed_by_dft_angstrom": {"symbols": ["Mo", "Mo", "Mo", "Mo", "Mo", "Mo", "Mo", "Mo", "Mo", "Mo", "Mo", "Mo", "Mo", "Mo", "Mo", "Mo", "Mo", "Mo", "Mo", "Mo", "Mo", "Mo", "Mo", "Mo", "Mo", "Mo", "Mo", "Mo", "Mo", "Mo", "Mo", "Mo", "Mo", "Mo", "Mo", "Mo", "Mo", "Mo", "Mo", "Mo", "Mo", "Mo", "Mo", "Mo", "Mo", "Mo", "Mo", "Mo", "Mo", "Mo", "Mo", "Mo", "Mo", "Mo", "Mo", "Mo", "Mo", "Mo", "Mo", "Mo", "Mo", "Mo", "Mo", "Mo", "Mo", "Mo", "Mo", "Mo", "Mo", "Mo", "Mo", "Mo", "Mo", "Mo", "Mo", "Mo", "Mo", "Mo", "Mo", "Mo", "Mo", "Mo", "Mo", "Mo"], "cell": [[9.4533, 0.0, 0.0], [0.0, 7.046074, 0.0], [0.0, -3.053299, 20.233088]], "positions": [[2.954539, 3.603822, 15.80185], [1.395892, 1.450351, 16.31299], [2.915157, -0.58458, 17.067866], [1.364966, 4.325785, 17.814678], [2.950247, 2.198098, 18.488725], [1.375812, 0.106427, 19.184645], [2.944017, -1.994581, 19.902513], [1.368467, 5.978123, 0.361198], [2.951362, 3.877115, 1.079066], [1.374697, 1.785444, 1.774987], [2.940516, -0.342243, 2.449033], [1.339607, 4.568123, 3.195846], [2.971442, 2.533191, 3.950722], [1.378989, 0.37972, 4.461862], [1.226199, -1.214053, 15.004457], [1.498674, 3.257589, 13.785637], [9.393061, 1.011698, 13.588055], [1.709827, -1.13447, 12.574357], [9.481789, 3.753177, 11.771745], [1.596245, 1.622353, 11.228971], [9.508416, -0.436899, 10.548384], [1.630666, 4.420441, 9.715327], [9.473995, 2.361189, 9.034741], [1.604039, 0.230365, 8.491966], [0.134277, 5.118012, 7.689355], [1.515311, 2.971844, 6.675657], [9.376424, 0.725953, 6.478075], [2.801749, 5.197595, 5.259254], [6.105639, 3.603822, 15.80185], [4.546992, 1.450351, 16.31299], [6.066257, -0.58458, 17.067866], [4.516066, 4.325785, 17.814678], [6.101347, 2.198098, 18.488725], [4.526912, 0.106427, 19.184645], [6.095117, -1.994581, 19.902513], [4.519567, 5.978123, 0.361198], [6.102462, 3.877115, 1.079066], [4.525797, 1.785444, 1.774987], [6.091616, -0.342243, 2.449033], [4.490707, 4.568123, 3.195846], [6.122542, 2.533191, 3.950722], [4.530089, 0.37972, 4.461862], [4.377299, -1.214053, 15.004457], [4.649774, 3.257589, 13.785637], [3.090861, 1.011698, 13.588055], [4.860927, -1.13447, 12.574357], [3.179589, 3.753177, 11.771745], [4.747345, 1.622353, 11.228971], [3.206216, -0.436899, 10.548384], [4.781766, 4.420441, 9.715327], [3.171795, 2.361189, 9.034741], [4.755139, 0.230365, 8.491966], [3.285377, 5.118012, 7.689355], [4.666411, 2.971844, 6.675657], [3.074224, 0.725953, 6.478075], [5.952849, 5.197595, 5.259254], [9.256739, 3.603822, 15.80185], [7.698092, 1.450351, 16.31299], [9.217357, -0.58458, 17.067866], [7.667166, 4.325785, 17.814678], [9.252447, 2.198098, 18.488725], [7.678012, 0.106427, 19.184645], [9.246217, -1.994581, 19.902513], [7.670667, 5.978123, 0.361198], [9.253562, 3.877115, 1.079066], [7.676897, 1.785444, 1.774987], [9.242716, -0.342243, 2.449033], [7.641807, 4.568123, 3.195846], [9.273642, 2.533191, 3.950722], [7.681189, 0.37972, 4.461862], [7.528399, -1.214053, 15.004457], [7.800874, 3.257589, 13.785637], [6.241961, 1.011698, 13.588055], [8.012027, -1.13447, 12.574357], [6.330689, 3.753177, 11.771745], [7.898445, 1.622353, 11.228971], [6.357316, -0.436899, 10.548384], [7.932866, 4.420441, 9.715327], [6.322895, 2.361189, 9.034741], [7.906239, 0.230365, 8.491966], [6.436477, 5.118012, 7.689355], [7.817511, 2.971844, 6.675657], [6.225324, 0.725953, 6.478075], [9.103949, 5.197595, 5.259254]]}}, {"cell": "Σ5(210) tilt boundary with one Mg", "site": "in place of one Mo, 0.2 Å from site 2, 16 neighbours at 2.88–3.63 Å and the next at 4.51", "energy_from_the_grain_eV": -0.657, "k_mesh": [4, 5, 2], "energy_eV": -414217.99844092666, "stress_GPa": [[1.6561, -0.014, 0.3305], [-0.014, 2.1292, 0.7413], [0.3305, 0.7413, -0.8052]], "total_site_moment_bohr_magnetons": 0.0, "start_made_by": "relaxation in the learned potential PET-OMat", "start_angstrom": {"symbols": ["Mo", "Mo", "Mo", "Mo", "Mo", "Mo", "Mo", "Mo", "Mo", "Mo", "Mo", "Mo", "Mo", "Mo", "Mo", "Mo", "Mo", "Mo", "Mo", "Mo", "Mo", "Mo", "Mo", "Mo", "Mo", "Mo", "Mo", "Mo", "Mo", "Mo", "Mo", "Mo", "Mo", "Mo", "Mo", "Mo", "Mo", "Mo", "Mo", "Mo", "Mo", "Mo", "Mo", "Mo", "Mo", "Mo", "Mo", "Mo", "Mo", "Mo", "Mo", "Mo", "Mo", "Mg", "Mo", "Mo", "Mo", "Mo", "Mo", "Mo", "Mo", "Mo", "Mo", "Mo", "Mo", "Mo", "Mo", "Mo", "Mo", "Mo", "Mo", "Mo", "Mo", "Mo", "Mo", "Mo", "Mo", "Mo", "Mo", "Mo", "Mo", "Mo", "Mo", "Mo"], "cell": [[9.4533, 0.0, 0.0], [0.0, 7.046074, 0.0], [0.0, -3.053299, 20.233088]], "positions": [[2.990429, 3.611016, 15.807729], [1.433263, 1.458761, 16.318305], [2.975978, -0.576013, 17.073893], [1.414056, 4.334205, 17.818898], [2.996721, 2.206715, 18.488987], [1.422184, 0.11548, 19.184879], [2.993425, -1.984899, 19.903211], [1.417834, 5.991312, 0.355963], [2.99974, 3.888347, 1.069447], [1.422912, 1.798154, 1.773866], [2.989958, -0.340935, 2.440597], [1.398283, 4.584903, 3.175482], [2.979873, 2.527777, 3.907872], [1.413015, 0.399673, 4.459552], [1.340241, -1.213706, 15.020732], [1.479682, 3.260718, 13.796723], [9.36039, 1.012881, 13.612624], [1.57944, -1.134914, 12.588248], [9.414082, 3.747994, 11.784323], [1.524896, 1.620187, 11.243337], [9.420615, -0.446808, 10.560679], [1.542167, 4.413783, 9.739915], [9.402858, 2.353549, 9.051899], [1.534225, 0.220059, 8.512415], [0.005618, 5.096143, 7.684566], [1.518226, 2.9439, 6.742923], [9.358094, 0.693858, 6.490154], [2.83827, 5.220098, 5.261774], [6.141166, 3.611016, 15.807729], [4.584474, 1.458248, 16.316451], [6.126855, -0.576013, 17.073893], [4.565925, 4.332081, 17.819737], [6.148232, 2.206715, 18.488987], [4.573268, 0.115833, 19.183635], [6.14341, -1.984899, 19.903211], [4.568418, 5.984585, 0.36324], [6.146795, 3.888347, 1.069447], [4.572477, 1.793217, 1.768149], [6.141891, -0.340935, 2.440597], [4.551417, 4.575259, 3.207895], [6.189074, 2.527777, 3.907872], [4.565798, 0.389861, 4.449557], [4.490074, -1.210806, 15.019728], [4.631444, 3.266889, 13.799163], [3.057807, 1.014413, 13.600105], [4.732268, -1.140943, 12.583776], [3.110632, 3.748347, 11.789616], [4.676208, 1.617506, 11.255881], [3.11622, -0.442113, 10.578553], [4.693965, 4.411849, 9.738216], [3.086837, 2.343424, 9.055095], [4.687432, 0.233176, 8.528728], [3.119288, 5.131587, 7.731886], [4.63374, 3.027933, 6.474002], [3.041748, 0.609214, 6.487294], [6.141877, 5.220098, 5.261774], [9.292448, 3.611, 15.807759], [7.735684, 1.458761, 16.318305], [9.278067, -0.574702, 17.070786], [7.717793, 4.334205, 17.818898], [9.299127, 2.205606, 18.490133], [7.724351, 0.11548, 19.184879], [9.295068, -1.984464, 19.899477], [7.719001, 5.991312, 0.355963], [9.299918, 3.888563, 1.078915], [7.722041, 1.798154, 1.773866], [9.292575, -0.328847, 2.44638], [7.70455, 4.584903, 3.175482], [9.311124, 2.553457, 3.959718], [7.71858, 0.399673, 4.459552], [7.639906, -1.213706, 15.020732], [7.783205, 3.260718, 13.796723], [6.209672, 1.014413, 13.600105], [7.885095, -1.134914, 12.588248], [6.264231, 3.748347, 11.789616], [7.827519, 1.620187, 11.243337], [6.271709, -0.442113, 10.578553], [7.845762, 4.413783, 9.739915], [6.265578, 2.343424, 9.055095], [7.840638, 0.220059, 8.512415], [6.345247, 5.131587, 7.731886], [7.749253, 2.9439, 6.742923], [6.221139, 0.609214, 6.487294], [9.216724, 5.192522, 5.257607]]}, "relaxed_by_dft_angstrom": {"symbols": ["Mo", "Mo", "Mo", "Mo", "Mo", "Mo", "Mo", "Mo", "Mo", "Mo", "Mo", "Mo", "Mo", "Mo", "Mo", "Mo", "Mo", "Mo", "Mo", "Mo", "Mo", "Mo", "Mo", "Mo", "Mo", "Mo", "Mo", "Mo", "Mo", "Mo", "Mo", "Mo", "Mo", "Mo", "Mo", "Mo", "Mo", "Mo", "Mo", "Mo", "Mo", "Mo", "Mo", "Mo", "Mo", "Mo", "Mo", "Mo", "Mo", "Mo", "Mo", "Mo", "Mo", "Mg", "Mo", "Mo", "Mo", "Mo", "Mo", "Mo", "Mo", "Mo", "Mo", "Mo", "Mo", "Mo", "Mo", "Mo", "Mo", "Mo", "Mo", "Mo", "Mo", "Mo", "Mo", "Mo", "Mo", "Mo", "Mo", "Mo", "Mo", "Mo", "Mo", "Mo"], "cell": [[9.4533, 0.0, 0.0], [0.0, 7.046074, 0.0], [0.0, -3.053299, 20.233088]], "positions": [[2.951784, 3.628514, 15.798458], [1.390854, 1.474034, 16.318301], [2.91438, -0.562772, 17.070586], [1.362092, 4.344762, 17.814004], [2.950172, 2.2196, 18.486673], [1.378832, 0.125626, 19.184751], [2.949262, -1.979682, 19.900964], [1.375632, 5.998147, 0.356389], [2.95831, 3.892561, 1.065065], [1.385976, 1.803983, 1.773643], [2.958522, -0.341325, 2.445841], [1.364384, 4.592715, 3.184104], [2.950435, 2.531849, 3.913341], [1.392339, 0.387177, 4.457699], [1.231224, -1.204281, 15.021337], [1.487564, 3.239335, 13.793637], [9.392587, 0.994356, 13.62027], [1.713392, -1.150269, 12.598733], [9.478811, 3.733214, 11.783045], [1.587888, 1.603122, 11.249818], [9.504161, -0.460347, 10.566338], [1.616824, 4.404365, 9.753946], [9.465817, 2.3383, 9.048268], [1.584832, 0.207786, 8.516623], [0.101246, 5.087613, 7.701089], [1.548382, 2.954279, 6.779585], [9.388579, 0.702162, 6.486768], [2.805307, 5.196652, 5.277017], [6.102186, 3.628168, 15.796991], [4.541533, 1.472266, 16.314684], [6.065593, -0.561619, 17.068421], [4.514407, 4.343366, 17.815866], [6.10078, 2.219802, 18.484102], [4.527886, 0.126824, 19.182842], [6.098488, -1.977142, 19.895954], [4.524482, 5.9962, 0.362384], [6.107532, 3.89608, 1.062474], [4.534637, 1.798701, 1.763228], [6.108555, -0.330916, 2.436382], [4.509269, 4.573767, 3.208262], [6.177039, 2.540951, 3.904548], [4.551281, 0.408168, 4.455191], [4.382414, -1.202475, 15.020397], [4.64245, 3.239973, 13.795653], [3.093062, 1.004211, 13.624934], [4.863853, -1.153572, 12.589062], [3.173462, 3.737445, 11.795657], [4.740693, 1.599179, 11.257598], [3.202082, -0.450158, 10.583606], [4.768462, 4.393739, 9.730788], [3.14338, 2.324452, 9.061721], [4.737593, 0.23163, 8.506016], [3.18567, 5.143747, 7.759124], [4.657943, 3.022193, 6.490192], [3.044126, 0.626281, 6.473954], [6.10005, 5.248235, 5.250414], [9.252274, 3.629787, 15.800634], [7.694032, 1.473278, 16.319965], [9.216799, -0.559219, 17.067261], [7.666514, 4.34562, 17.812179], [9.253093, 2.219208, 18.487725], [7.679662, 0.127003, 19.180627], [9.251989, -1.975842, 19.894706], [7.675149, 6.002297, 0.349237], [9.259675, 3.896928, 1.074767], [7.683078, 1.808737, 1.762039], [9.261786, -0.325344, 2.442171], [7.666797, 4.595348, 3.153198], [9.297249, 2.576232, 3.961466], [7.715454, 0.418945, 4.441551], [7.536415, -1.204977, 15.020407], [7.794009, 3.236079, 13.79045], [6.238029, 0.995391, 13.607931], [8.014053, -1.154703, 12.598758], [6.32498, 3.733093, 11.786707], [7.890334, 1.59497, 11.240645], [6.357218, -0.45912, 10.574663], [7.924858, 4.395575, 9.751559], [6.335045, 2.323958, 9.050346], [7.897576, 0.185458, 8.50512], [6.431711, 5.092049, 7.722249], [7.795188, 2.942822, 6.762673], [6.263395, 0.608257, 6.470811], [9.116358, 5.191625, 5.27119]]}}, {"cell": "Σ5(210) tilt boundary with one Mg", "site": "in place of one Mo, 0.2 Å from site 8, with like sites only 2.80 Å apart, 14 neighbours at 2.74–3.31 Å and the next at 4.18", "energy_from_the_grain_eV": -0.609, "k_mesh": [4, 5, 2], "energy_eV": -414217.9550432022, "stress_GPa": [[1.8979, -0.0378, 0.2088], [-0.0378, 2.0842, 0.2321], [0.2088, 0.2321, -0.5642]], "total_site_moment_bohr_magnetons": 0.0, "start_made_by": "relaxation in the learned potential PET-OMat", "start_angstrom": {"symbols": ["Mo", "Mo", "Mo", "Mo", "Mo", "Mo", "Mo", "Mo", "Mo", "Mo", "Mo", "Mo", "Mo", "Mo", "Mo", "Mo", "Mo", "Mo", "Mo", "Mo", "Mo", "Mo", "Mg", "Mo", "Mo", "Mo", "Mo", "Mo", "Mo", "Mo", "Mo", "Mo", "Mo", "Mo", "Mo", "Mo", "Mo", "Mo", "Mo", "Mo", "Mo", "Mo", "Mo", "Mo", "Mo", "Mo", "Mo", "Mo", "Mo", "Mo", "Mo", "Mo", "Mo", "Mo", "Mo", "Mo", "Mo", "Mo", "Mo", "Mo", "Mo", "Mo", "Mo", "Mo", "Mo", "Mo", "Mo", "Mo", "Mo", "Mo", "Mo", "Mo", "Mo", "Mo", "Mo", "Mo", "Mo", "Mo", "Mo", "Mo", "Mo", "Mo", "Mo", "Mo"], "cell": [[9.4533, 0.0, 0.0], [0.0, 7.046074, 0.0], [0.0, -3.053299, 20.233088]], "positions": [[2.954443, 3.580198, 15.823119], [1.398611, 1.427145, 16.31804], [2.917427, -0.616159, 17.091953], [1.368851, 4.295289, 17.830456], [2.95594, 2.163865, 18.500468], [1.382005, 0.072618, 19.196647], [2.95148, -2.032611, 19.916756], [1.376138, 5.936876, 0.372182], [2.957172, 3.838705, 1.08837], [1.383679, 1.738589, 1.78142], [2.951984, -0.380857, 2.458784], [1.35656, 4.527832, 3.210417], [2.980151, 2.485641, 3.943374], [1.384085, 0.324012, 4.48628], [1.221043, -1.21103, 15.018302], [1.496415, 3.295562, 13.800644], [9.394658, 1.043079, 13.613693], [1.707337, -1.093132, 12.605709], [9.479442, 3.774663, 11.759714], [1.602624, 1.659832, 11.250989], [9.502408, -0.357395, 10.579654], [1.653137, 4.508075, 9.779182], [9.463179, 2.471338, 8.855208], [1.617945, 0.24848, 8.501754], [0.125086, 5.195688, 7.78552], [1.513155, 3.071041, 6.208087], [9.378614, 0.740963, 6.492967], [2.851663, 5.19211, 5.26924], [6.10916, 3.581933, 15.824309], [4.550286, 1.424992, 16.32163], [6.066707, -0.615995, 17.092722], [4.520614, 4.294711, 17.831529], [6.107836, 2.164229, 18.500783], [4.534071, 0.073988, 19.195325], [6.1008, -2.033164, 19.91822], [4.527684, 5.936497, 0.372539], [6.111038, 3.838733, 1.088213], [4.534261, 1.741906, 1.779902], [6.10157, -0.382943, 2.462846], [4.509391, 4.531023, 3.199468], [6.128278, 2.484377, 3.941454], [4.53763, 0.342301, 4.490177], [4.371426, -1.213712, 15.02147], [4.652323, 3.281533, 13.805263], [3.09417, 1.041138, 13.581201], [4.857731, -1.092913, 12.593704], [3.179654, 3.79704, 11.799776], [4.742897, 1.67133, 11.247345], [3.206498, -0.3996, 10.564755], [4.77747, 4.463224, 9.740179], [3.15603, 2.400546, 9.068806], [4.749823, 0.269613, 8.500686], [3.27186, 5.156472, 7.732209], [4.65235, 3.018756, 6.784744], [3.063335, 0.777928, 6.497663], [5.966612, 5.189411, 5.283168], [9.258296, 3.58308, 15.824014], [7.701255, 1.427297, 16.320748], [9.218668, -0.615071, 17.092276], [7.672139, 4.295276, 17.831302], [9.25848, 2.163302, 18.50066], [7.685464, 0.072474, 19.198252], [9.252692, -2.036476, 19.91534], [7.678559, 5.936721, 0.374259], [9.259855, 3.837151, 1.092024], [7.683559, 1.738333, 1.784159], [9.252662, -0.38978, 2.468492], [7.657923, 4.527504, 3.217426], [9.280639, 2.476201, 3.923968], [7.692805, 0.319169, 4.489929], [7.525002, -1.210588, 15.02106], [7.804877, 3.287749, 13.802669], [6.244154, 1.038877, 13.585743], [8.016916, -1.097768, 12.607914], [6.325959, 3.797205, 11.803174], [7.882399, 1.660456, 11.252432], [6.349603, -0.400692, 10.565485], [7.898443, 4.51203, 9.780698], [6.327797, 2.398132, 9.073753], [7.876728, 0.249449, 8.498701], [6.430681, 5.151627, 7.734095], [7.76793, 3.056859, 6.211319], [6.23317, 0.777655, 6.496486], [9.137819, 5.174504, 5.312366]]}, "relaxed_by_dft_angstrom": {"symbols": ["Mo", "Mo", "Mo", "Mo", "Mo", "Mo", "Mo", "Mo", "Mo", "Mo", "Mo", "Mo", "Mo", "Mo", "Mo", "Mo", "Mo", "Mo", "Mo", "Mo", "Mo", "Mo", "Mg", "Mo", "Mo", "Mo", "Mo", "Mo", "Mo", "Mo", "Mo", "Mo", "Mo", "Mo", "Mo", "Mo", "Mo", "Mo", "Mo", "Mo", "Mo", "Mo", "Mo", "Mo", "Mo", "Mo", "Mo", "Mo", "Mo", "Mo", "Mo", "Mo", "Mo", "Mo", "Mo", "Mo", "Mo", "Mo", "Mo", "Mo", "Mo", "Mo", "Mo", "Mo", "Mo", "Mo", "Mo", "Mo", "Mo", "Mo", "Mo", "Mo", "Mo", "Mo", "Mo", "Mo", "Mo", "Mo", "Mo", "Mo", "Mo", "Mo", "Mo", "Mo"], "cell": [[9.4533, 0.0, 0.0], [0.0, 7.046074, 0.0], [0.0, -3.053299, 20.233088]], "positions": [[2.955734, 3.56665, 15.827933], [1.395679, 1.420035, 16.31366], [2.908829, -0.622391, 17.088989], [1.362475, 4.288897, 17.833977], [2.95013, 2.154593, 18.502899], [1.375752, 0.063633, 19.194762], [2.94493, -2.042474, 19.910172], [1.370146, 5.929691, 0.373994], [2.947887, 3.824037, 1.090489], [1.374174, 1.722624, 1.782804], [2.948922, -0.386183, 2.456201], [1.359731, 4.515265, 3.200749], [2.962743, 2.451109, 3.938497], [1.385131, 0.290047, 4.500339], [1.21666, -1.22011, 15.015375], [1.499788, 3.302952, 13.804274], [9.388353, 1.053581, 13.602658], [1.715435, -1.074691, 12.614234], [9.489697, 3.770561, 11.744618], [1.61362, 1.667354, 11.253153], [9.510287, -0.351344, 10.5731], [1.668414, 4.519012, 9.780124], [9.471881, 2.478841, 8.863371], [1.614943, 0.250743, 8.497346], [0.109334, 5.207189, 7.793037], [1.501044, 3.11613, 6.146527], [9.386715, 0.802589, 6.510757], [2.88471, 5.200726, 5.236943], [6.111493, 3.568635, 15.829475], [4.547235, 1.41532, 16.321714], [6.057096, -0.623526, 17.091096], [4.513808, 4.290217, 17.836201], [6.099865, 2.154484, 18.501869], [4.526721, 0.066558, 19.191305], [6.090447, -2.044646, 19.914829], [4.521818, 5.927109, 0.378616], [6.100817, 3.824895, 1.090043], [4.527908, 1.733024, 1.782482], [6.100994, -0.390829, 2.468291], [4.51434, 4.516415, 3.212711], [6.121698, 2.446962, 3.94313], [4.534786, 0.321809, 4.507233], [4.36165, -1.230796, 15.011846], [4.66557, 3.281664, 13.80484], [3.088645, 1.049367, 13.602833], [4.862492, -1.082863, 12.588848], [3.18893, 3.819494, 11.807224], [4.756189, 1.683717, 11.255244], [3.217831, -0.379675, 10.572056], [4.786234, 4.466502, 9.741159], [3.166781, 2.428079, 9.064116], [4.749359, 0.275139, 8.51366], [3.275777, 5.180773, 7.730921], [4.64967, 3.044678, 6.788498], [3.067427, 0.838821, 6.523716], [5.992947, 5.189182, 5.277678], [9.260561, 3.572607, 15.82798], [7.69987, 1.419813, 16.321939], [9.20972, -0.622047, 17.092748], [7.664718, 4.28989, 17.837964], [9.250475, 2.154436, 18.502717], [7.676315, 0.064216, 19.199241], [9.24368, -2.046782, 19.911919], [7.67136, 5.927761, 0.380131], [9.249537, 3.824361, 1.091572], [7.675328, 1.724187, 1.788368], [9.251233, -0.395175, 2.470476], [7.67116, 4.511071, 3.21988], [9.27199, 2.445993, 3.928777], [7.690804, 0.286386, 4.503306], [7.523341, -1.220897, 15.02162], [7.812986, 3.293874, 13.810607], [6.247314, 1.047631, 13.569424], [8.015546, -1.089996, 12.612018], [6.335363, 3.817542, 11.805827], [7.89736, 1.666808, 11.250941], [6.358501, -0.387265, 10.560729], [7.906239, 4.526084, 9.785469], [6.338358, 2.412887, 9.064213], [7.886249, 0.251851, 8.491907], [6.419755, 5.164649, 7.733508], [7.742909, 3.079755, 6.16587], [6.223649, 0.790457, 6.513412], [9.175221, 5.194776, 5.29258]]}}, {"cell": "Σ5(210) tilt boundary with one Mg", "site": "in place of one Mo, 0.2 Å from site 7, 14 neighbours at 2.75–3.32 Å and the next at 4.14", "energy_from_the_grain_eV": -0.547, "k_mesh": [4, 5, 2], "energy_eV": -414217.8949687479, "stress_GPa": [[1.951, 0.1037, 0.07], [0.1037, 2.3191, 0.3727], [0.07, 0.3727, -0.4125]], "total_site_moment_bohr_magnetons": 0.0, "start_made_by": "relaxation in the learned potential PET-OMat", "start_angstrom": {"symbols": ["Mo", "Mo", "Mo", "Mo", "Mo", "Mo", "Mo", "Mo", "Mo", "Mo", "Mo", "Mo", "Mg", "Mo", "Mo", "Mo", "Mo", "Mo", "Mo", "Mo", "Mo", "Mo", "Mo", "Mo", "Mo", "Mo", "Mo", "Mo", "Mo", "Mo", "Mo", "Mo", "Mo", "Mo", "Mo", "Mo", "Mo", "Mo", "Mo", "Mo", "Mo", "Mo", "Mo", "Mo", "Mo", "Mo", "Mo", "Mo", "Mo", "Mo", "Mo", "Mo", "Mo", "Mo", "Mo", "Mo", "Mo", "Mo", "Mo", "Mo", "Mo", "Mo", "Mo", "Mo", "Mo", "Mo", "Mo", "Mo", "Mo", "Mo", "Mo", "Mo", "Mo", "Mo", "Mo", "Mo", "Mo", "Mo", "Mo", "Mo", "Mo", "Mo", "Mo", "Mo"], "cell": [[9.4533, 0.0, 0.0], [0.0, 7.046074, 0.0], [0.0, -3.053299, 20.233088]], "positions": [[2.956391, 3.594028, 15.812835], [1.396422, 1.441265, 16.311006], [2.915776, -0.594519, 17.071009], [1.368532, 4.31798, 17.818899], [2.952465, 2.181312, 18.498715], [1.377876, 0.095664, 19.180436], [2.946085, -2.004429, 19.90288], [1.371071, 5.965945, 0.349693], [2.953019, 3.858825, 1.098841], [1.36497, 1.761915, 1.767857], [2.942117, -0.334128, 2.445876], [1.321498, 4.579325, 3.162137], [2.978351, 2.557557, 4.139865], [1.363283, 0.313123, 4.477417], [1.223617, -1.212215, 15.006342], [1.503124, 3.273303, 13.792558], [9.39675, 1.02759, 13.588968], [1.712578, -1.115839, 12.582467], [9.485024, 3.771703, 11.780715], [1.598146, 1.639156, 11.237762], [9.509797, -0.416691, 10.554583], [1.634013, 4.443907, 9.733674], [9.4769, 2.379142, 9.043468], [1.608756, 0.246124, 8.498422], [0.131933, 5.145758, 7.704805], [1.509926, 3.028233, 6.789957], [9.388378, 0.756884, 6.476419], [2.805901, 5.215412, 5.222752], [6.108745, 3.597675, 15.809452], [4.549899, 1.440859, 16.310708], [6.067339, -0.598226, 17.076911], [4.516429, 4.318217, 17.81801], [6.103603, 2.187233, 18.486148], [4.530162, 0.095724, 19.179579], [6.095995, -2.009945, 19.909971], [4.521726, 5.966532, 0.348201], [6.106462, 3.863025, 1.066407], [4.542785, 1.762596, 1.765801], [6.0965, -0.370375, 2.450157], [4.517809, 4.584465, 3.155162], [6.11536, 2.498949, 3.910942], [4.552548, 0.315282, 4.480475], [4.375387, -1.212962, 15.004349], [4.653801, 3.271841, 13.791823], [3.094963, 1.025494, 13.592917], [4.865949, -1.116657, 12.579663], [3.183326, 3.77205, 11.784404], [4.75094, 1.638686, 11.234873], [3.209475, -0.422146, 10.554322], [4.782666, 4.442669, 9.72648], [3.175082, 2.3736, 9.060977], [4.755039, 0.242359, 8.494346], [3.284609, 5.128401, 7.689169], [4.683185, 3.011486, 6.777785], [3.07175, 0.727962, 6.476769], [5.947515, 5.171336, 5.244707], [9.257382, 3.597564, 15.809932], [7.70013, 1.43846, 16.308953], [9.217633, -0.598236, 17.077813], [7.669185, 4.312057, 17.811922], [9.254847, 2.187062, 18.487214], [7.680791, 0.094191, 19.185426], [9.249729, -2.010095, 19.910792], [7.673161, 5.963464, 0.364062], [9.254355, 3.862795, 1.069395], [7.679744, 1.774452, 1.777098], [9.240298, -0.371459, 2.451831], [7.645675, 4.546756, 3.199821], [9.283726, 2.501239, 3.915635], [7.683355, 0.355624, 4.478596], [7.52578, -1.209618, 15.001611], [7.804488, 3.274043, 13.79133], [6.245768, 1.026599, 13.587576], [8.01417, -1.117906, 12.578275], [6.333349, 3.770962, 11.779898], [7.900403, 1.639527, 11.235812], [6.361248, -0.418502, 10.550443], [7.93344, 4.441303, 9.725219], [6.327107, 2.378146, 9.042764], [7.909418, 0.251908, 8.489388], [6.44368, 5.141719, 7.68984], [7.82078, 2.98442, 6.673066], [6.214648, 0.755293, 6.477183], [9.1052, 5.180202, 5.256031]]}, "relaxed_by_dft_angstrom": {"symbols": ["Mo", "Mo", "Mo", "Mo", "Mo", "Mo", "Mo", "Mo", "Mo", "Mo", "Mo", "Mo", "Mg", "Mo", "Mo", "Mo", "Mo", "Mo", "Mo", "Mo", "Mo", "Mo", "Mo", "Mo", "Mo", "Mo", "Mo", "Mo", "Mo", "Mo", "Mo", "Mo", "Mo", "Mo", "Mo", "Mo", "Mo", "Mo", "Mo", "Mo", "Mo", "Mo", "Mo", "Mo", "Mo", "Mo", "Mo", "Mo", "Mo", "Mo", "Mo", "Mo", "Mo", "Mo", "Mo", "Mo", "Mo", "Mo", "Mo", "Mo", "Mo", "Mo", "Mo", "Mo", "Mo", "Mo", "Mo", "Mo", "Mo", "Mo", "Mo", "Mo", "Mo", "Mo", "Mo", "Mo", "Mo", "Mo", "Mo", "Mo", "Mo", "Mo", "Mo", "Mo"], "cell": [[9.4533, 0.0, 0.0], [0.0, 7.046074, 0.0], [0.0, -3.053299, 20.233088]], "positions": [[2.953405, 3.592572, 15.813622], [1.391164, 1.436534, 16.30584], [2.903649, -0.598119, 17.068386], [1.358549, 4.310077, 17.820264], [2.940567, 2.174816, 18.496841], [1.366912, 0.086373, 19.18], [2.934208, -2.015293, 19.896431], [1.361609, 5.953434, 0.353017], [2.939958, 3.835231, 1.104929], [1.348154, 1.744024, 1.769718], [2.938384, -0.340892, 2.449535], [1.325337, 4.557233, 3.161992], [2.968308, 2.516428, 4.135223], [1.368529, 0.272965, 4.486112], [1.207621, -1.221315, 15.001696], [1.512739, 3.268955, 13.792587], [9.398414, 1.033895, 13.598235], [1.722509, -1.103375, 12.583741], [9.496789, 3.787367, 11.781987], [1.615266, 1.65309, 11.237858], [9.523855, -0.395644, 10.556519], [1.650235, 4.465946, 9.746934], [9.491322, 2.398009, 9.040921], [1.619521, 0.262709, 8.500884], [0.134155, 5.187289, 7.722683], [1.534343, 3.079976, 6.827498], [9.381495, 0.805002, 6.463203], [2.827936, 5.205901, 5.202681], [6.106726, 3.595422, 15.813032], [4.544457, 1.434664, 16.306799], [6.053074, -0.603654, 17.083089], [4.503564, 4.311147, 17.818048], [6.092819, 2.178292, 18.488182], [4.517705, 0.085355, 19.179145], [6.084584, -2.020294, 19.906694], [4.51135, 5.955355, 0.346937], [6.097986, 3.850698, 1.066787], [4.534283, 1.745495, 1.768046], [6.090262, -0.379485, 2.45305], [4.505814, 4.567904, 3.139764], [6.096428, 2.478542, 3.923524], [4.549739, 0.275072, 4.492151], [4.362323, -1.223297, 14.99697], [4.671248, 3.266218, 13.791419], [3.097502, 1.026635, 13.604235], [4.877047, -1.107112, 12.574543], [3.196805, 3.786957, 11.791989], [4.767434, 1.650005, 11.232098], [3.221778, -0.406923, 10.553816], [4.794123, 4.453328, 9.724186], [3.187613, 2.388407, 9.059041], [4.762516, 0.248139, 8.490311], [3.277802, 5.156781, 7.694768], [4.70853, 3.030654, 6.781584], [3.058115, 0.78049, 6.466641], [5.959848, 5.154443, 5.236327], [9.254474, 3.593889, 15.814635], [7.69663, 1.428235, 16.298106], [9.208107, -0.604865, 17.082566], [7.657654, 4.305076, 17.815685], [9.243821, 2.178178, 18.490389], [7.668612, 0.089541, 19.182339], [9.236697, -2.019902, 19.908676], [7.662869, 5.951242, 0.367493], [9.238215, 3.850095, 1.0714], [7.666058, 1.759189, 1.770963], [9.231838, -0.380264, 2.451551], [7.643692, 4.523723, 3.208551], [9.275175, 2.490735, 3.92725], [7.684821, 0.325136, 4.477551], [7.514477, -1.208533, 14.99885], [7.813625, 3.282269, 13.794167], [6.248784, 1.0306, 13.577556], [8.022269, -1.102556, 12.581084], [6.347323, 3.786251, 11.77793], [7.914612, 1.655977, 11.23579], [6.37149, -0.402203, 10.544626], [7.949248, 4.4597, 9.719809], [6.341724, 2.389753, 9.03554], [7.918012, 0.272932, 8.482978], [6.450705, 5.153194, 7.680424], [7.84247, 3.002626, 6.643531], [6.223387, 0.763253, 6.47563], [9.108039, 5.168734, 5.260214]]}}], "run_times": ["r²SCAN equation of state in the DFT code (1 atoms): 13 s on 16 vCPUs (Intel Xeon).", "vibrations with the learned potential PET-OMat (128 atoms): 84 s on 16 vCPUs (AMD EPYC).", "search for sites, and vibrations, with the learned potential PET-OMat, 4 runs (84 to 128 atoms): 90 to 228 s each on 16 vCPUs (AMD EPYC, Intel Xeon).", "r²SCAN relaxation, 10 runs (84 to 128 atoms): 46 to 687 s each on 16 vCPUs (AMD EPYC, Intel Xeon).", "search for the boundary's structure with the learned potential PET-OMat, 3 runs (84 to 108 atoms): 34 to 50 s each on 16 vCPUs (AMD EPYC).", "r²SCAN relaxation, 4 runs (96 atoms): 144 to 490 s each on 60 vCPUs (AMD EPYC, Intel Xeon)."]}